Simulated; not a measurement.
{"material": "Si in Ti at 400 K", "family": "solutes at the grain boundaries of liners, plugs and other chip metals", "design": {"metal": "Ti", "solute": "Si", "kelvin": 400}, "subject": "A solute's segregation to high-angle grain boundaries of a metal", "method": "The DFT code: r²SCAN with PAW at 420 eV and Gaussian smearing of 0.2 eV, extrapolated to none, with spin where the host is Co, and a starting spin on solutes that may keep one. One solute lies in a crystal of 96 to 128 atoms, or at one of three high-angle boundaries in a periodic bicrystal of 80 to 112. The learned potential PET-OMat (or PET-MAD, for Ti, and for O and F in Co, Mo and W) picks up to four sites at each, and DFT relaxes them. The boundaries' widths, the harmonic vibrations and the thermal expansion come from such a potential. White and Coghlan's isotherm combines the sites. Each energy is corrected, from DFT's stress, for the strain that the cell would release if the grain could swell or the boundary widen. The boundary's stiffness is the potential's.", "check_against_measurements": {"summary": "No usable free energy of one solute was found measured in any of these metals, so the checks are on others. On fourteen pairs in Cu, Ni, Al, Pt and Nb, the change between two solutes was 0.28 eV off, against 0.46 for predicting no change, and on ten in Fe it was 0.55 against 0.35, mostly since P and S were 1.1 and 0.7 eV too strong, with nearly every large change in the right direction. The measured values were about 0.6 of ours, so the error grows with the strength. Four pairs in hcp metals were checked, which is too few for a verdict. Ca and Y in Mg (−0.37 and −0.25 eV) were near the −0.32 and −0.27 that we derived from single boundaries' profiles (Mouhib 2024, whose own value from the peak is about −0.16, and Robson 2016). Co and Cr in Zr were too strong by 1.2 and 0.5 eV, against tracer diffusion's −0.07 and 0 (Corvalán Moya 2007), and the cause is unchecked. In an as-grown Ru film, which needn't be at equilibrium, one impurity that segregates in our calculation wasn't enriched at the boundaries (Wang and co-workers). Nothing checks the deepest site or the added volume, and the clean boundaries' energies, which the reports print, failed a check against hot metals, by threefold in W and Mo.", "properties": {"free energy of segregation to the boundaries": {"bar": "unchecked", "least_change_taken_as_resolved": "0.7 eV"}}, "failed": {"a clean boundary's energy": "an error in a change of 0.60 in the logarithm, against a bar of 0.30 and 0.50 for predicting no change"}}, "limits": "Three ordered boundaries stand for a polycrystal's. The sites fill independently, so solutes neither attract nor repel one another, beyond their own images 5 to 10 Å away. Whether the solute would dissolve or precipitate isn't tested. A site is set aside if the boundary rebuilds around it and stays so without the solute. In the small cell one grain can slide about 1 Å towards a solute. Such sites are kept, and their number is rough. A solute with no preference comes out near −0.05 eV, since the sites that are counted can make several monolayers. The boundaries in Ti, hcp Co and Au include twins or other boundaries of low energy, since some that are more general rebuild in the potential. r²SCAN in the DFT code gives hcp Co a fault of −75 mJ/m², against a measured 27 (Korner 1983), and magnetises Pd, which is held nonmagnetic here. The causes are unchecked. A solute with spin starts from one state in each cell, and no lower one is sought. In test cells of non-magnetic metals, of which only Cu's had a grain boundary, other starts lowered none by more than 0.13 eV, except Co in Au (0.7 eV). At the twist boundaries of Ti and hcp Co, the k-mesh lacks some of the cell's symmetry along its long axis, which the DFT code may warn of. The effect wasn't measured.", "values": [{"property": "volume that one dissolved atom adds", "value": -7.169, "unit": "Å³"}, {"property": "free energy of segregation to the boundaries", "value": -0.219, "unit": "eV"}, {"property": "segregation energy at the deepest site that was calculated", "value": -0.228, "unit": "eV"}], "free_energy_of_segregation_eV_by_kelvin": {"400": -0.219, "500": -0.233, "600": -0.248, "700": -0.264, "800": -0.28, "900": -0.298}, "report": "Ti is hcp here, with a = 2.935 Å, c = 4.637 Å and a bulk modulus of 118 GPa.\nIn the grain, Si (in place of one Ti, 12 neighbours at 2.79–2.87 Å and the next at 4.16) changes the volume by -7.17 Å³, or -41% of one Ti atom's. The learned potential PET-MAD relaxed that cell, and r²SCAN relaxed it further.\nThe energy to move one Si from the grain to each site, without vibrations, so that a negative one attracts it. The learned potential PET-MAD picked and first relaxed these sites, and r²SCAN in the DFT code relaxed them further wherever its forces asked for that. A site's number names a place in that clean boundary, and is the same for every solute in this metal. Its count can take in other sites that are nearly alike.\n  Σ13(31-40) tilt, clean 0.84 J/m² at 0 K:\n    -0.23 eV, counted as 2.0 sites/nm² (in place of one Ti, 1.1 Å from site 7, 10 neighbours at 2.53–2.85 Å and the next at 3.51)\n    -0.22 eV, counted as 2.0 sites/nm² (in place of one Ti, 0.1 Å from site 10, 12 neighbours at 2.65–3.11 Å and the next at 4.07)\n    +0.01 eV, counted as 2.0 sites/nm² (in place of one Ti, 0.1 Å from site 17, 12 neighbours at 2.66–2.93 Å and the next at 4.12), with an unstable mode in the potential\n    +0.23 eV, counted as 2.0 sites/nm² (interstitial, 9 neighbours at 2.43–2.82 Å and the next at 3.57)\n  (10-11) twin, clean 0.12 J/m² at 0 K:\n    -0.19 eV, counted as 6.4 sites/nm² (in place of one Ti, 0.1 Å from site 2, with like sites only 2.94 Å apart, 11 neighbours at 2.63–2.92 Å and the next at 4.05)\n    -0.16 eV, counted as 6.4 sites/nm² (in place of one Ti, 0.0 Å from site 8, with like sites only 2.87 Å apart, 12 neighbours at 2.77–2.89 Å and the next at 4.16)\n    -0.15 eV, counted as 19.3 sites/nm² (in place of one Ti, 0.0 Å from site 7, with like sites only 2.94 Å apart, 12 neighbours at 2.77–2.87 Å and the next at 4.17)\n  Σ7(0001) twist, clean 0.39 J/m² at 0 K:\n    -0.15 eV, counted as 11.5 sites/nm² (in place of one Ti, 0.1 Å from site 6, with like sites only 2.92 Å apart, 12 neighbours at 2.71–2.93 Å and the next at 4.14)\n    -0.14 eV, counted as 11.5 sites/nm² (in place of one Ti, 0.2 Å from site 3, with like sites only 2.95 Å apart, 12 neighbours at 2.76–2.93 Å and the next at 4.15)\n    -0.04 eV, counted as 11.5 sites/nm² (in place of one Ti, 0.1 Å from site 4, with like sites only 3.00 Å apart, 12 neighbours at 2.71–2.94 Å and the next at 4.12)\nTo the three boundaries together, at 400 K and a quarter of a monolayer, the free energy of segregation is -0.22 eV. It would be -0.18 without the vibrations and thermal expansion, which are the learned potential's, on the structures that it relaxed.", "cells": [{"cell": "clean grain", "k_mesh": [5, 5, 4], "energy_eV": -240419.26746947475, "stress_GPa": [[-0.0823, -0.0, 0.0], [-0.0, -0.0823, 0.0], [0.0, 0.0, -0.0944]], "total_site_moment_bohr_magnetons": 0.0, "start_made_by": "the ideal lattice", "start_angstrom": {"symbols": ["Ti", "Ti", "Ti", "Ti", "Ti", "Ti", "Ti", "Ti", "Ti", "Ti", "Ti", "Ti", "Ti", "Ti", "Ti", "Ti", "Ti", "Ti", "Ti", "Ti", "Ti", "Ti", "Ti", "Ti", "Ti", "Ti", "Ti", "Ti", "Ti", "Ti", "Ti", "Ti", "Ti", "Ti", "Ti", "Ti", "Ti", "Ti", "Ti", "Ti", "Ti", "Ti", "Ti", "Ti", "Ti", "Ti", "Ti", "Ti", "Ti", "Ti", "Ti", "Ti", "Ti", "Ti", "Ti", "Ti", "Ti", "Ti", "Ti", "Ti", "Ti", "Ti", "Ti", "Ti", "Ti", "Ti", "Ti", "Ti", "Ti", "Ti", "Ti", "Ti", "Ti", "Ti", "Ti", "Ti", "Ti", "Ti", "Ti", "Ti", "Ti", "Ti", "Ti", "Ti", "Ti", "Ti", "Ti", "Ti", "Ti", "Ti", "Ti", "Ti", "Ti", "Ti", "Ti", "Ti"], "cell": [[11.7404, 0.0, 0.0], [-5.8702, 10.167485, 0.0], [0.0, 0.0, 13.9107]], "positions": [[0.0, 0.0, 0.0], [0.0, 1.694581, 2.31845], [0.0, 0.0, 4.6369], [0.0, 1.694581, 6.95535], [0.0, 0.0, 9.2738], [0.0, 1.694581, 11.59225], [-1.46755, 2.541871, 0.0], [-1.46755, 4.236452, 2.31845], [-1.46755, 2.541871, 4.6369], [-1.46755, 4.236452, 6.95535], [-1.46755, 2.541871, 9.2738], [-1.46755, 4.236452, 11.59225], [-2.9351, 5.083742, 0.0], [-2.9351, 6.778323, 2.31845], [-2.9351, 5.083742, 4.6369], [-2.9351, 6.778323, 6.95535], [-2.9351, 5.083742, 9.2738], [-2.9351, 6.778323, 11.59225], [-4.40265, 7.625613, 0.0], [-4.40265, 9.320194, 2.31845], [-4.40265, 7.625613, 4.6369], [-4.40265, 9.320194, 6.95535], [-4.40265, 7.625613, 9.2738], [-4.40265, 9.320194, 11.59225], [2.9351, 0.0, 0.0], [2.9351, 1.694581, 2.31845], [2.9351, 0.0, 4.6369], [2.9351, 1.694581, 6.95535], [2.9351, 0.0, 9.2738], [2.9351, 1.694581, 11.59225], [1.46755, 2.541871, 0.0], [1.46755, 4.236452, 2.31845], [1.46755, 2.541871, 4.6369], [1.46755, 4.236452, 6.95535], [1.46755, 2.541871, 9.2738], [1.46755, 4.236452, 11.59225], [0.0, 5.083742, 0.0], [0.0, 6.778323, 2.31845], [0.0, 5.083742, 4.6369], [0.0, 6.778323, 6.95535], [0.0, 5.083742, 9.2738], [0.0, 6.778323, 11.59225], [-1.46755, 7.625613, 0.0], [-1.46755, 9.320194, 2.31845], [-1.46755, 7.625613, 4.6369], [-1.46755, 9.320194, 6.95535], [-1.46755, 7.625613, 9.2738], [-1.46755, 9.320194, 11.59225], [5.8702, 0.0, 0.0], [5.8702, 1.694581, 2.31845], [5.8702, 0.0, 4.6369], [5.8702, 1.694581, 6.95535], [5.8702, 0.0, 9.2738], [5.8702, 1.694581, 11.59225], [4.40265, 2.541871, 0.0], [4.40265, 4.236452, 2.31845], [4.40265, 2.541871, 4.6369], [4.40265, 4.236452, 6.95535], [4.40265, 2.541871, 9.2738], [4.40265, 4.236452, 11.59225], [2.9351, 5.083742, 0.0], [2.9351, 6.778323, 2.31845], [2.9351, 5.083742, 4.6369], [2.9351, 6.778323, 6.95535], [2.9351, 5.083742, 9.2738], [2.9351, 6.778323, 11.59225], [1.46755, 7.625613, 0.0], [1.46755, 9.320194, 2.31845], [1.46755, 7.625613, 4.6369], [1.46755, 9.320194, 6.95535], [1.46755, 7.625613, 9.2738], [1.46755, 9.320194, 11.59225], [8.8053, 0.0, 0.0], [8.8053, 1.694581, 2.31845], [8.8053, 0.0, 4.6369], [8.8053, 1.694581, 6.95535], [8.8053, 0.0, 9.2738], [8.8053, 1.694581, 11.59225], [7.33775, 2.541871, 0.0], [7.33775, 4.236452, 2.31845], [7.33775, 2.541871, 4.6369], [7.33775, 4.236452, 6.95535], [7.33775, 2.541871, 9.2738], [7.33775, 4.236452, 11.59225], [5.8702, 5.083742, 0.0], [5.8702, 6.778323, 2.31845], [5.8702, 5.083742, 4.6369], [5.8702, 6.778323, 6.95535], [5.8702, 5.083742, 9.2738], [5.8702, 6.778323, 11.59225], [4.40265, 7.625613, 0.0], [4.40265, 9.320194, 2.31845], [4.40265, 7.625613, 4.6369], [4.40265, 9.320194, 6.95535], [4.40265, 7.625613, 9.2738], [4.40265, 9.320194, 11.59225]]}, "relaxed_by_dft_angstrom": {"symbols": ["Ti", "Ti", "Ti", "Ti", "Ti", "Ti", "Ti", "Ti", "Ti", "Ti", "Ti", "Ti", "Ti", "Ti", "Ti", "Ti", "Ti", "Ti", "Ti", "Ti", "Ti", "Ti", "Ti", "Ti", "Ti", "Ti", "Ti", "Ti", "Ti", "Ti", "Ti", "Ti", "Ti", "Ti", "Ti", "Ti", "Ti", "Ti", "Ti", "Ti", "Ti", "Ti", "Ti", "Ti", "Ti", "Ti", "Ti", "Ti", "Ti", "Ti", "Ti", "Ti", "Ti", "Ti", "Ti", "Ti", "Ti", "Ti", "Ti", "Ti", "Ti", "Ti", "Ti", "Ti", "Ti", "Ti", "Ti", "Ti", "Ti", "Ti", "Ti", "Ti", "Ti", "Ti", "Ti", "Ti", "Ti", "Ti", "Ti", "Ti", "Ti", "Ti", "Ti", "Ti", "Ti", "Ti", "Ti", "Ti", "Ti", "Ti", "Ti", "Ti", "Ti", "Ti", "Ti", "Ti"], "cell": [[11.7404, 0.0, 0.0], [-5.8702, 10.167485, 0.0], [0.0, 0.0, 13.9107]], "positions": [[-0.0, -0.0, -0.0], [0.0, 1.694581, 2.31845], [-0.0, -0.0, 4.6369], [0.0, 1.694581, 6.95535], [-0.0, -0.0, 9.2738], [0.0, 1.694581, 11.59225], [-1.46755, 2.541871, -0.0], [-1.46755, 4.236452, 2.31845], [-1.46755, 2.541871, 4.6369], [-1.46755, 4.236452, 6.95535], [-1.46755, 2.541871, 9.2738], [-1.46755, 4.236452, 11.59225], [-2.9351, 5.083742, -0.0], [-2.9351, 6.778323, 2.31845], [-2.9351, 5.083742, 4.6369], [-2.9351, 6.778323, 6.95535], [-2.9351, 5.083742, 9.2738], [-2.9351, 6.778323, 11.59225], [-4.40265, 7.625613, -0.0], [-4.40265, 9.320194, 2.31845], [-4.40265, 7.625613, 4.6369], [-4.40265, 9.320194, 6.95535], [-4.40265, 7.625613, 9.2738], [-4.40265, 9.320194, 11.59225], [2.9351, -0.0, -0.0], [2.9351, 1.694581, 2.31845], [2.9351, -0.0, 4.6369], [2.9351, 1.694581, 6.95535], [2.9351, -0.0, 9.2738], [2.9351, 1.694581, 11.59225], [1.46755, 2.541871, -0.0], [1.46755, 4.236452, 2.31845], [1.46755, 2.541871, 4.6369], [1.46755, 4.236452, 6.95535], [1.46755, 2.541871, 9.2738], [1.46755, 4.236452, 11.59225], [-0.0, 5.083742, -0.0], [-0.0, 6.778323, 2.31845], [-0.0, 5.083742, 4.6369], [-0.0, 6.778323, 6.95535], [-0.0, 5.083742, 9.2738], [-0.0, 6.778323, 11.59225], [-1.46755, 7.625613, -0.0], [-1.46755, 9.320194, 2.31845], [-1.46755, 7.625613, 4.6369], [-1.46755, 9.320194, 6.95535], [-1.46755, 7.625613, 9.2738], [-1.46755, 9.320194, 11.59225], [5.8702, -0.0, -0.0], [5.8702, 1.694581, 2.31845], [5.8702, -0.0, 4.6369], [5.8702, 1.694581, 6.95535], [5.8702, -0.0, 9.2738], [5.8702, 1.694581, 11.59225], [4.40265, 2.541871, -0.0], [4.40265, 4.236452, 2.31845], [4.40265, 2.541871, 4.6369], [4.40265, 4.236452, 6.95535], [4.40265, 2.541871, 9.2738], [4.40265, 4.236452, 11.59225], [2.9351, 5.083742, -0.0], [2.9351, 6.778323, 2.31845], [2.9351, 5.083742, 4.6369], [2.9351, 6.778323, 6.95535], [2.9351, 5.083742, 9.2738], [2.9351, 6.778323, 11.59225], [1.46755, 7.625613, -0.0], [1.46755, 9.320194, 2.31845], [1.46755, 7.625613, 4.6369], [1.46755, 9.320194, 6.95535], [1.46755, 7.625613, 9.2738], [1.46755, 9.320194, 11.59225], [8.8053, -0.0, -0.0], [8.8053, 1.694581, 2.31845], [8.8053, -0.0, 4.6369], [8.8053, 1.694581, 6.95535], [8.8053, -0.0, 9.2738], [8.8053, 1.694581, 11.59225], [7.33775, 2.541871, -0.0], [7.33775, 4.236452, 2.31845], [7.33775, 2.541871, 4.6369], [7.33775, 4.236452, 6.95535], [7.33775, 2.541871, 9.2738], [7.33775, 4.236452, 11.59225], [5.8702, 5.083742, -0.0], [5.8702, 6.778323, 2.31845], [5.8702, 5.083742, 4.6369], [5.8702, 6.778323, 6.95535], [5.8702, 5.083742, 9.2738], [5.8702, 6.778323, 11.59225], [4.40265, 7.625613, -0.0], [4.40265, 9.320194, 2.31845], [4.40265, 7.625613, 4.6369], [4.40265, 9.320194, 6.95535], [4.40265, 7.625613, 9.2738], [4.40265, 9.320194, 11.59225]]}}, {"cell": "grain with one Si", "site": "in place of one Ti, 12 neighbours at 2.79–2.87 Å and the next at 4.16", "energy_from_the_grain_eV": 0.0, "k_mesh": [5, 5, 4], "energy_eV": -238555.50086850015, "stress_GPa": [[0.4303, 0.0, -0.0], [0.0, 0.4303, -0.0], [-0.0, -0.0, 0.4022]], "total_site_moment_bohr_magnetons": 0.0, "start_made_by": "relaxation in the learned potential PET-MAD", "start_angstrom": {"symbols": ["Si", "Ti", "Ti", "Ti", "Ti", "Ti", "Ti", "Ti", "Ti", "Ti", "Ti", "Ti", "Ti", "Ti", "Ti", "Ti", "Ti", "Ti", "Ti", "Ti", "Ti", "Ti", "Ti", "Ti", "Ti", "Ti", "Ti", "Ti", "Ti", "Ti", "Ti", "Ti", "Ti", "Ti", "Ti", "Ti", "Ti", "Ti", "Ti", "Ti", "Ti", "Ti", "Ti", "Ti", "Ti", "Ti", "Ti", "Ti", "Ti", "Ti", "Ti", "Ti", "Ti", "Ti", "Ti", "Ti", "Ti", "Ti", "Ti", "Ti", "Ti", "Ti", "Ti", "Ti", "Ti", "Ti", "Ti", "Ti", "Ti", "Ti", "Ti", "Ti", "Ti", "Ti", "Ti", "Ti", "Ti", "Ti", "Ti", "Ti", "Ti", "Ti", "Ti", "Ti", "Ti", "Ti", "Ti", "Ti", "Ti", "Ti", "Ti", "Ti", "Ti", "Ti", "Ti", "Ti"], "cell": [[11.7404, 0.0, 0.0], [-5.8702, 10.167485, 0.0], [0.0, 0.0, 13.9107]], "positions": [[0.000944, 0.003896, 0.004883], [0.000944, 1.634747, 2.258912], [0.000944, 0.003896, 4.606081], [0.000944, 1.698916, 6.960233], [0.000944, 0.003896, 9.314386], [0.000944, 1.634747, 11.661554], [-1.467691, 2.458228, 0.004883], [-1.457172, 4.221784, 2.30994], [-1.454327, 2.544648, 4.629803], [-1.468092, 4.239224, 6.960233], [-1.454327, 2.544648, 9.290663], [-1.457172, 4.221784, 11.610526], [-2.930242, 5.089898, 0.004883], [-2.945516, 6.799672, 2.30994], [-2.934054, 5.087698, 4.630508], [-2.935872, 6.781494, 6.960233], [-2.934054, 5.087698, 9.289958], [-2.945516, 6.799672, 11.610526], [-4.478059, 7.67234, 0.004883], [-4.456898, 9.355956, 2.258912], [-4.396536, 7.640703, 4.629803], [-4.401325, 9.323871, 6.960233], [-4.396536, 7.640703, 9.290663], [-4.456898, 9.355956, 11.661554], [2.860775, 0.048605, 0.004883], [2.974851, 1.720882, 2.354729], [2.928935, -0.006178, 4.629803], [2.926247, 1.692821, 6.960233], [2.928935, -0.006178, 9.290663], [2.974851, 1.720882, 11.565737], [1.469579, 2.458228, 0.004883], [1.45906, 4.221784, 2.30994], [1.456215, 2.544648, 4.629803], [1.46998, 4.239224, 6.960233], [1.456215, 2.544648, 9.290663], [1.45906, 4.221784, 11.610526], [0.000944, 5.048868, 0.004883], [0.000944, 6.782219, 2.29635], [0.000944, 5.091626, 4.632847], [0.000944, 6.782219, 6.960233], [0.000944, 5.091626, 9.287619], [0.000944, 6.782219, 11.624116], [-1.500182, 7.648895, 0.004883], [-1.4874, 9.325202, 2.30994], [-1.463152, 7.627516, 4.632847], [-1.466836, 9.32594, 6.960233], [-1.463152, 7.627516, 9.287619], [-1.4874, 9.325202, 11.610526], [5.871144, -0.000623, 0.004883], [5.871144, 1.701201, 2.319819], [5.871144, 0.003778, 4.630508], [5.871144, 1.693062, 6.960233], [5.871144, 0.003778, 9.289958], [5.871144, 1.701201, 11.600647], [4.385255, 2.535179, 0.004883], [4.405953, 4.238986, 2.319819], [4.407974, 2.548296, 4.656134], [4.398904, 4.243056, 6.960233], [4.407974, 2.548296, 9.264332], [4.405953, 4.238986, 11.600647], [2.932131, 5.089898, 0.004883], [2.947404, 6.799672, 2.30994], [2.935942, 5.087698, 4.630508], [2.937761, 6.781494, 6.960233], [2.935942, 5.087698, 9.289958], [2.947404, 6.799672, 11.610526], [1.50207, 7.648895, 0.004883], [1.489288, 9.325202, 2.30994], [1.465041, 7.627516, 4.632847], [1.468724, 9.32594, 6.960233], [1.465041, 7.627516, 9.287619], [1.489288, 9.325202, 11.610526], [8.881513, 0.048605, 0.004883], [8.767437, 1.720882, 2.354729], [8.813353, -0.006178, 4.629803], [8.816041, 1.692821, 6.960233], [8.813353, -0.006178, 9.290663], [8.767437, 1.720882, 11.565737], [7.357033, 2.535179, 0.004883], [7.336335, 4.238986, 2.319819], [7.334314, 2.548296, 4.656134], [7.343384, 4.243056, 6.960233], [7.334314, 2.548296, 9.264332], [7.336335, 4.238986, 11.600647], [5.871144, 5.108815, 0.004883], [5.871144, 6.737409, 2.354729], [5.871144, 5.082581, 4.656134], [5.871144, 6.793532, 6.960233], [5.871144, 5.082581, 9.264332], [5.871144, 6.737409, 11.565737], [4.479948, 7.67234, 0.004883], [4.458786, 9.355956, 2.258912], [4.398424, 7.640703, 4.629803], [4.403214, 9.323871, 6.960233], [4.398424, 7.640703, 9.290663], [4.458786, 9.355956, 11.661554]]}, "relaxed_by_dft_angstrom": {"symbols": ["Si", "Ti", "Ti", "Ti", "Ti", "Ti", "Ti", "Ti", "Ti", "Ti", "Ti", "Ti", "Ti", "Ti", "Ti", "Ti", "Ti", "Ti", "Ti", "Ti", "Ti", "Ti", "Ti", "Ti", "Ti", "Ti", "Ti", "Ti", "Ti", "Ti", "Ti", "Ti", "Ti", "Ti", "Ti", "Ti", "Ti", "Ti", "Ti", "Ti", "Ti", "Ti", "Ti", "Ti", "Ti", "Ti", "Ti", "Ti", "Ti", "Ti", "Ti", "Ti", "Ti", "Ti", "Ti", "Ti", "Ti", "Ti", "Ti", "Ti", "Ti", "Ti", "Ti", "Ti", "Ti", "Ti", "Ti", "Ti", "Ti", "Ti", "Ti", "Ti", "Ti", "Ti", "Ti", "Ti", "Ti", "Ti", "Ti", "Ti", "Ti", "Ti", "Ti", "Ti", "Ti", "Ti", "Ti", "Ti", "Ti", "Ti", "Ti", "Ti", "Ti", "Ti", "Ti", "Ti"], "cell": [[11.7404, 0.0, 0.0], [-5.8702, 10.167485, 0.0], [0.0, 0.0, 13.9107]], "positions": [[0.000944, 0.003896, 0.004883], [0.000944, 1.630543, 2.275641], [0.000944, 0.003896, 4.627648], [0.000944, 1.710194, 6.960233], [0.000944, 0.003896, 9.292818], [0.000944, 1.630543, 11.644825], [-1.461548, 2.475474, 0.004883], [-1.456297, 4.224072, 2.30852], [-1.453998, 2.544781, 4.627716], [-1.473959, 4.241242, 6.960233], [-1.453998, 2.544781, 9.29275], [-1.456297, 4.224072, 11.611946], [-2.940808, 5.083798, 0.004883], [-2.943097, 6.799285, 2.30852], [-2.934318, 5.087545, 4.626068], [-2.937059, 6.775405, 6.960233], [-2.934318, 5.087545, 9.294398], [-2.943097, 6.799285, 11.611946], [-4.460053, 7.669036, 0.004883], [-4.460538, 9.358057, 2.275641], [-4.396256, 7.640922, 4.627716], [-4.391559, 9.318232, 6.960233], [-4.396256, 7.640922, 9.29275], [-4.460538, 9.358057, 11.644825], [2.872639, 0.034663, 0.004883], [2.977385, 1.722345, 2.348701], [2.928886, -0.00653, 4.627716], [2.917413, 1.68772, 6.960233], [2.928886, -0.00653, 9.29275], [2.977385, 1.722345, 11.571765], [1.463437, 2.475474, 0.004883], [1.458185, 4.224072, 2.30852], [1.455886, 2.544781, 4.627716], [1.475847, 4.241242, 6.960233], [1.455886, 2.544781, 9.29275], [1.458185, 4.224072, 11.611946], [0.000944, 5.075039, 0.004883], [0.000944, 6.782219, 2.305878], [0.000944, 5.092351, 4.640768], [0.000944, 6.782219, 6.960233], [0.000944, 5.092351, 9.279698], [0.000944, 6.782219, 11.614588], [-1.477518, 7.63581, 0.004883], [-1.485856, 9.3233, 2.30852], [-1.462525, 7.627154, 4.640768], [-1.462156, 9.330012, 6.960233], [-1.462525, 7.627154, 9.279698], [-1.485856, 9.3233, 11.611946], [5.871144, 0.011577, 0.004883], [5.871144, 1.711507, 2.328813], [5.871144, 0.004083, 4.626068], [5.871144, 1.689305, 6.960233], [5.871144, 0.004083, 9.294398], [5.871144, 1.711507, 11.591653], [4.407483, 2.548013, 0.004883], [4.414879, 4.233833, 2.328813], [4.407421, 2.547977, 4.657096], [4.395651, 4.244934, 6.960233], [4.407421, 2.547977, 9.26337], [4.414879, 4.233833, 11.591653], [2.942696, 5.083798, 0.004883], [2.944985, 6.799285, 2.30852], [2.936206, 5.087545, 4.626068], [2.938947, 6.775405, 6.960233], [2.936206, 5.087545, 9.294398], [2.944985, 6.799285, 11.611946], [1.479406, 7.63581, 0.004883], [1.487744, 9.3233, 2.30852], [1.464413, 7.627154, 4.640768], [1.464044, 9.330012, 6.960233], [1.464413, 7.627154, 9.279698], [1.487744, 9.3233, 11.611946], [8.869649, 0.034663, 0.004883], [8.764903, 1.722345, 2.348701], [8.813402, -0.00653, 4.627716], [8.824875, 1.68772, 6.960233], [8.813402, -0.00653, 9.29275], [8.764903, 1.722345, 11.571765], [7.334805, 2.548013, 0.004883], [7.327409, 4.233833, 2.328813], [7.334867, 2.547977, 4.657096], [7.346637, 4.244934, 6.960233], [7.334867, 2.547977, 9.26337], [7.327409, 4.233833, 11.591653], [5.871144, 5.083148, 0.004883], [5.871144, 6.734483, 2.348701], [5.871144, 5.083219, 4.657096], [5.871144, 6.803732, 6.960233], [5.871144, 5.083219, 9.26337], [5.871144, 6.734483, 11.571765], [4.461941, 7.669036, 0.004883], [4.462426, 9.358057, 2.275641], [4.398144, 7.640922, 4.627716], [4.393447, 9.318232, 6.960233], [4.398144, 7.640922, 9.29275], [4.462426, 9.358057, 11.644825]]}}, {"cell": "clean Σ13(31-40) tilt boundary", "k_mesh": [4, 3, 2], "energy_eV": -280478.9120762817, "stress_GPa": [[-3.136, -0.0759, -0.1435], [-0.0759, -0.3206, -0.0244], [-0.1435, -0.0244, -0.8672]], "total_site_moment_bohr_magnetons": 0.0, "start_made_by": "relaxation in the learned potential PET-MAD", "start_angstrom": {"symbols": ["Ti", "Ti", "Ti", "Ti", "Ti", "Ti", "Ti", "Ti", "Ti", "Ti", "Ti", "Ti", "Ti", "Ti", "Ti", "Ti", "Ti", "Ti", "Ti", "Ti", "Ti", "Ti", "Ti", "Ti", "Ti", "Ti", "Ti", "Ti", "Ti", "Ti", "Ti", "Ti", "Ti", "Ti", "Ti", "Ti", "Ti", "Ti", "Ti", "Ti", "Ti", "Ti", "Ti", "Ti", "Ti", "Ti", "Ti", "Ti", "Ti", "Ti", "Ti", "Ti", "Ti", "Ti", "Ti", "Ti", "Ti", "Ti", "Ti", "Ti", "Ti", "Ti", "Ti", "Ti", "Ti", "Ti", "Ti", "Ti", "Ti", "Ti", "Ti", "Ti", "Ti", "Ti", "Ti", "Ti", "Ti", "Ti", "Ti", "Ti", "Ti", "Ti", "Ti", "Ti", "Ti", "Ti", "Ti", "Ti", "Ti", "Ti", "Ti", "Ti", "Ti", "Ti", "Ti", "Ti", "Ti", "Ti", "Ti", "Ti", "Ti", "Ti", "Ti", "Ti", "Ti", "Ti", "Ti", "Ti", "Ti", "Ti", "Ti", "Ti"], "cell": [[9.2738, 0.0, 0.0], [0.0, 10.582654, 0.0], [2.086605, -4.938572, 19.524311]], "positions": [[8.28454, 0.054344, 15.128377], [10.50137, 6.194177, 14.885966], [7.538523, 2.852863, 15.818952], [10.363365, -1.494287, 15.483573], [8.005874, 5.680644, 16.382661], [10.213457, 1.228113, 16.4364], [7.984972, -2.030272, 17.153544], [10.044853, 4.093215, 16.814181], [7.900077, 0.761094, 18.014877], [10.309619, -3.689929, 17.655989], [7.80404, 3.67524, 18.53224], [10.24223, -0.876169, 18.376243], [7.956606, -4.107916, 19.294708], [10.191912, 2.090138, 19.084585], [1.199149, 3.616692, 0.462917], [3.434455, 9.814746, 0.252795], [1.148831, 6.582999, 1.17126], [3.587021, 2.03159, 1.015263], [1.081442, 9.396759, 1.891513], [3.490984, 4.945736, 1.532626], [1.346208, 1.613615, 2.733321], [3.40609, 7.737102, 2.393959], [1.177604, 4.478717, 3.111103], [3.385187, 0.026186, 3.164842], [1.027696, 7.201117, 4.06393], [3.852539, 2.853967, 3.72855], [0.889691, -0.487348, 4.661536], [3.106521, 5.652486, 4.419126], [9.22433, 2.667513, 14.161333], [3.19349, -2.632634, 14.402546], [8.777668, 5.357126, 13.477312], [1.925109, 0.89383, 13.749151], [9.54044, -2.452385, 12.815077], [2.073404, 3.833525, 13.125368], [9.078475, 0.382243, 12.218897], [2.203842, 6.518549, 12.106542], [9.113709, 3.333952, 11.418415], [2.378839, -1.214925, 11.834881], [9.151986, 6.068601, 10.530876], [2.144233, 1.670867, 11.042547], [9.231581, -1.655996, 10.125378], [2.240914, 4.457767, 10.149531], [9.150147, 1.249063, 9.397972], [2.15948, 7.362826, 9.422124], [9.246828, 4.035963, 8.504955], [2.239075, -0.361771, 9.016626], [9.012222, 6.921755, 7.712621], [2.277352, 2.372878, 8.129088], [9.187219, -0.811719, 7.44096], [2.312587, 5.324586, 7.328606], [9.317657, 1.873305, 6.422135], [1.850622, 8.159215, 6.732426], [9.465952, 4.813, 5.798351], [2.613393, 0.349703, 6.07019], [8.197571, 8.339464, 5.144956], [2.166732, 3.039317, 5.38617], [3.64764, 0.054344, 15.128377], [5.86447, 6.194177, 14.885966], [2.901623, 2.852863, 15.818952], [5.726465, -1.494287, 15.483573], [3.368974, 5.680644, 16.382661], [5.576557, 1.228113, 16.4364], [3.348072, -2.030272, 17.153544], [5.407953, 4.093215, 16.814181], [3.263177, 0.761094, 18.014877], [5.672719, -3.689929, 17.655989], [3.16714, 3.67524, 18.53224], [5.60533, -0.876169, 18.376243], [3.319706, -4.107916, 19.294708], [5.555012, 2.090138, 19.084585], [5.836049, 3.616692, 0.462917], [8.071355, 9.814746, 0.252795], [5.785731, 6.582999, 1.17126], [8.223921, 2.03159, 1.015263], [5.718342, 9.396759, 1.891513], [8.127884, 4.945736, 1.532626], [5.983108, 1.613615, 2.733321], [8.04299, 7.737102, 2.393959], [5.814504, 4.478717, 3.111103], [8.022087, 0.026186, 3.164842], [5.664596, 7.201117, 4.06393], [8.489439, 2.853967, 3.72855], [5.526591, -0.487348, 4.661536], [7.743421, 5.652486, 4.419126], [4.58743, 2.667513, 14.161333], [7.83039, -2.632634, 14.402546], [4.140768, 5.357126, 13.477312], [6.562009, 0.89383, 13.749151], [4.90354, -2.452385, 12.815077], [6.710304, 3.833525, 13.125368], [4.441575, 0.382243, 12.218897], [6.840742, 6.518549, 12.106542], [4.476809, 3.333952, 11.418415], [7.015739, -1.214925, 11.834881], [4.515086, 6.068601, 10.530876], [6.781133, 1.670867, 11.042547], [4.594681, -1.655996, 10.125378], [6.877814, 4.457767, 10.149531], [4.513247, 1.249063, 9.397972], [6.79638, 7.362826, 9.422124], [4.609928, 4.035963, 8.504955], [6.875975, -0.361771, 9.016626], [4.375322, 6.921755, 7.712621], [6.914252, 2.372878, 8.129088], [4.550319, -0.811719, 7.44096], [6.949487, 5.324586, 7.328606], [4.680757, 1.873305, 6.422135], [6.487522, 8.159215, 6.732426], [4.829052, 4.813, 5.798351], [7.250293, 0.349703, 6.07019], [3.560671, 8.339464, 5.144956], [6.803632, 3.039317, 5.38617]]}, "relaxed_by_dft_angstrom": {"symbols": ["Ti", "Ti", "Ti", "Ti", "Ti", "Ti", "Ti", "Ti", "Ti", "Ti", "Ti", "Ti", "Ti", "Ti", "Ti", "Ti", "Ti", "Ti", "Ti", "Ti", "Ti", "Ti", "Ti", "Ti", "Ti", "Ti", "Ti", "Ti", "Ti", "Ti", "Ti", "Ti", "Ti", "Ti", "Ti", "Ti", "Ti", "Ti", "Ti", "Ti", "Ti", "Ti", "Ti", "Ti", "Ti", "Ti", "Ti", "Ti", "Ti", "Ti", "Ti", "Ti", "Ti", "Ti", "Ti", "Ti", "Ti", "Ti", "Ti", "Ti", "Ti", "Ti", "Ti", "Ti", "Ti", "Ti", "Ti", "Ti", "Ti", "Ti", "Ti", "Ti", "Ti", "Ti", "Ti", "Ti", "Ti", "Ti", "Ti", "Ti", "Ti", "Ti", "Ti", "Ti", "Ti", "Ti", "Ti", "Ti", "Ti", "Ti", "Ti", "Ti", "Ti", "Ti", "Ti", "Ti", "Ti", "Ti", "Ti", "Ti", "Ti", "Ti", "Ti", "Ti", "Ti", "Ti", "Ti", "Ti", "Ti", "Ti", "Ti", "Ti"], "cell": [[9.2738, 0.0, 0.0], [0.0, 10.582654, 0.0], [2.086605, -4.938572, 19.524311]], "positions": [[8.266245, -0.003844, 15.125327], [10.488684, 6.119645, 14.911225], [7.601742, 2.863128, 15.837667], [10.343627, -1.551484, 15.533203], [7.991599, 5.681297, 16.443662], [10.244124, 1.194685, 16.413109], [7.950306, -2.040427, 17.19225], [10.093816, 4.073308, 16.882448], [7.910004, 0.767075, 17.980974], [10.285554, -3.683872, 17.661337], [7.833141, 3.657098, 18.557568], [10.222191, -0.878294, 18.394464], [7.947344, -4.088056, 19.29952], [10.214422, 2.043683, 19.083473], [1.176639, 3.663147, 0.464029], [3.443718, 9.794886, 0.247982], [1.16887, 6.585124, 1.153038], [3.55792, 2.049732, 0.989935], [1.105507, 9.390702, 1.886165], [3.481057, 4.939755, 1.566528], [1.297245, 1.633522, 2.665054], [3.440755, 7.747257, 2.355253], [1.146937, 4.512145, 3.134393], [3.399462, 0.025533, 3.103841], [1.047434, 7.258314, 4.0143], [3.789319, 2.843702, 3.709835], [0.902377, -0.412815, 4.636277], [3.124816, 5.710673, 4.422176], [9.23041, 2.62554, 14.116963], [3.206888, -2.692462, 14.452464], [8.82481, 5.311663, 13.444288], [1.936064, 0.812288, 13.72427], [9.512648, -2.419723, 12.813399], [2.11737, 3.764682, 13.100728], [9.10428, 0.410212, 12.159538], [2.169004, 6.491472, 12.125931], [9.143169, 3.333716, 11.389454], [2.366476, -1.235673, 11.780823], [9.128286, 6.096689, 10.534258], [2.159727, 1.670412, 11.020416], [9.245279, -1.649528, 10.119512], [2.241889, 4.450624, 10.15898], [9.149172, 1.256206, 9.388523], [2.145783, 7.356358, 9.427991], [9.231334, 4.036418, 8.527087], [2.262776, -0.389859, 9.013244], [9.024585, 6.942502, 7.76668], [2.247892, 2.373114, 8.158049], [9.222057, -0.784643, 7.421572], [2.286781, 5.296618, 7.387965], [9.273691, 1.942148, 6.446775], [1.878413, 8.126553, 6.734103], [9.454997, 4.894541, 5.823233], [2.566251, 0.395167, 6.103214], [8.184173, 8.399292, 5.095038], [2.160651, 3.08129, 5.43054], [3.629345, -0.003844, 15.125327], [5.851784, 6.119645, 14.911225], [2.964842, 2.863128, 15.837667], [5.706727, -1.551484, 15.533203], [3.354699, 5.681297, 16.443662], [5.607224, 1.194685, 16.413109], [3.313406, -2.040427, 17.19225], [5.456916, 4.073308, 16.882448], [3.273104, 0.767075, 17.980974], [5.648654, -3.683872, 17.661337], [3.196241, 3.657098, 18.557568], [5.585291, -0.878294, 18.394464], [3.310444, -4.088056, 19.29952], [5.577522, 2.043683, 19.083473], [5.813539, 3.663147, 0.464029], [8.080618, 9.794886, 0.247982], [5.80577, 6.585124, 1.153038], [8.19482, 2.049732, 0.989935], [5.742407, 9.390702, 1.886165], [8.117957, 4.939755, 1.566528], [5.934145, 1.633522, 2.665054], [8.077655, 7.747257, 2.355253], [5.783837, 4.512145, 3.134393], [8.036362, 0.025533, 3.103841], [5.684334, 7.258314, 4.0143], [8.426219, 2.843702, 3.709835], [5.539277, -0.412815, 4.636277], [7.761716, 5.710673, 4.422176], [4.59351, 2.62554, 14.116963], [7.843788, -2.692462, 14.452464], [4.18791, 5.311663, 13.444288], [6.572964, 0.812288, 13.72427], [4.875748, -2.419723, 12.813399], [6.75427, 3.764682, 13.100728], [4.46738, 0.410212, 12.159538], [6.805904, 6.491472, 12.125931], [4.506269, 3.333716, 11.389454], [7.003376, -1.235673, 11.780823], [4.491386, 6.096689, 10.534258], [6.796627, 1.670412, 11.020416], [4.608379, -1.649528, 10.119512], [6.878789, 4.450624, 10.15898], [4.512272, 1.256206, 9.388523], [6.782683, 7.356358, 9.427991], [4.594434, 4.036418, 8.527087], [6.899676, -0.389859, 9.013244], [4.387685, 6.942502, 7.76668], [6.884792, 2.373114, 8.158049], [4.585157, -0.784643, 7.421572], [6.923681, 5.296618, 7.387965], [4.636791, 1.942148, 6.446775], [6.515313, 8.126553, 6.734103], [4.818097, 4.894541, 5.823233], [7.203151, 0.395167, 6.103214], [3.547273, 8.399292, 5.095038], [6.797551, 3.08129, 5.43054]]}}, {"cell": "Σ13(31-40) tilt boundary with one Si", "site": "in place of one Ti, 1.1 Å from site 7, 10 neighbours at 2.53–2.85 Å and the next at 3.51", "energy_from_the_grain_eV": -0.228, "k_mesh": [4, 3, 2], "energy_eV": -278615.381951698, "stress_GPa": [[-2.8898, -0.0952, -0.5958], [-0.0952, -0.4235, -0.5031], [-0.5958, -0.5031, -0.5975]], "total_site_moment_bohr_magnetons": 0.0, "start_made_by": "relaxation in the learned potential PET-MAD", "start_angstrom": {"symbols": ["Ti", "Ti", "Ti", "Ti", "Ti", "Ti", "Ti", "Ti", "Ti", "Ti", "Ti", "Ti", "Ti", "Ti", "Ti", "Ti", "Ti", "Ti", "Ti", "Ti", "Ti", "Ti", "Ti", "Ti", "Ti", "Ti", "Ti", "Ti", "Si", "Ti", "Ti", "Ti", "Ti", "Ti", "Ti", "Ti", "Ti", "Ti", "Ti", "Ti", "Ti", "Ti", "Ti", "Ti", "Ti", "Ti", "Ti", "Ti", "Ti", "Ti", "Ti", "Ti", "Ti", "Ti", "Ti", "Ti", "Ti", "Ti", "Ti", "Ti", "Ti", "Ti", "Ti", "Ti", "Ti", "Ti", "Ti", "Ti", "Ti", "Ti", "Ti", "Ti", "Ti", "Ti", "Ti", "Ti", "Ti", "Ti", "Ti", "Ti", "Ti", "Ti", "Ti", "Ti", "Ti", "Ti", "Ti", "Ti", "Ti", "Ti", "Ti", "Ti", "Ti", "Ti", "Ti", "Ti", "Ti", "Ti", "Ti", "Ti", "Ti", "Ti", "Ti", "Ti", "Ti", "Ti", "Ti", "Ti", "Ti", "Ti", "Ti", "Ti"], "cell": [[9.2738, 0.0, 0.0], [0.0, 10.582654, 0.0], [2.086605, -4.938572, 19.524311]], "positions": [[8.189614, 0.0246, 15.122715], [10.344372, 6.195106, 15.019572], [8.152136, 2.999568, 15.902559], [10.220848, -1.52903, 15.53438], [8.048405, 5.781541, 16.605905], [10.51619, 1.376153, 16.209126], [7.943612, -1.988088, 17.193537], [10.430988, 4.195598, 17.050158], [8.07699, 0.89968, 17.8639], [10.330316, -3.529721, 17.767966], [8.046259, 3.760102, 18.659592], [10.299782, -0.701349, 18.318285], [8.02097, -3.994854, 19.386439], [10.358332, 2.118155, 19.045795], [1.247443, 3.788565, 0.403473], [3.573204, 9.885027, 0.312974], [1.279896, 6.648405, 1.117127], [3.623721, 2.185792, 1.023331], [1.206624, 9.454076, 1.945234], [3.563772, 5.028161, 1.570755], [1.353058, 1.711329, 2.688659], [3.530996, 7.815273, 2.340025], [1.222198, 4.571823, 3.1065], [3.471545, 0.118399, 3.127832], [1.104734, 7.313972, 4.008844], [3.852696, 2.923917, 3.732368], [0.951083, -0.347709, 4.664359], [3.171302, 5.779977, 4.431737], [8.413302, 2.153567, 13.428268], [3.038476, -2.736882, 14.412764], [8.563262, 5.038448, 13.54792], [1.436766, 0.610515, 13.583657], [9.358598, -2.596775, 12.80151], [1.458562, 3.555031, 13.942683], [8.944051, 0.141775, 11.951922], [1.929646, 6.09495, 12.271562], [9.300114, 3.288218, 11.324725], [2.193681, -1.531155, 11.733693], [9.048146, 6.026396, 10.568783], [2.130598, 1.454818, 11.009719], [9.166224, -1.760749, 10.024514], [2.321074, 4.296087, 10.220958], [9.132988, 1.270145, 9.365966], [2.09409, 7.200025, 9.461131], [9.292715, 4.055033, 8.500509], [2.243206, -0.463906, 9.02314], [9.017922, 6.949053, 7.759663], [2.272798, 2.325239, 8.198831], [9.21152, -0.745049, 7.397084], [2.32953, 5.288321, 7.385629], [9.307408, 2.000003, 6.453539], [1.913519, 8.142697, 6.777693], [9.522182, 4.963679, 5.796135], [2.6006, 0.442482, 6.12169], [8.213995, 8.46174, 5.079369], [2.207196, 3.133714, 5.451148], [3.543613, -0.013847, 15.010891], [5.756006, 6.117093, 15.013747], [3.609882, 3.122453, 15.749453], [5.585225, -1.572332, 15.518192], [3.396551, 5.832147, 16.596762], [5.793358, 1.287825, 16.263714], [3.307759, -1.948837, 17.179655], [5.787596, 4.214779, 17.070015], [3.423638, 0.916539, 17.8745], [5.695774, -3.543839, 17.7525], [3.413285, 3.730669, 18.613443], [5.670585, -0.723285, 18.343842], [3.390993, -3.990436, 19.365081], [5.735228, 2.109784, 19.03909], [5.894598, 3.784772, 0.420041], [8.224524, 9.89306, 0.306679], [5.917154, 6.635071, 1.13497], [8.264592, 2.180678, 1.023976], [5.84805, 9.456739, 1.955116], [8.205947, 5.030259, 1.568184], [5.993195, 1.716862, 2.69623], [8.165787, 7.811709, 2.342973], [5.860673, 4.57451, 3.112584], [8.108597, 0.117806, 3.134413], [5.740464, 7.319372, 4.019663], [8.494003, 2.921175, 3.738252], [5.586148, -0.33626, 4.672512], [7.808634, 5.772623, 4.430395], [3.720861, 2.206335, 13.205727], [7.700006, -2.740432, 14.434987], [3.951511, 5.075606, 13.540101], [6.176163, 0.607542, 13.690059], [4.754884, -2.624492, 12.813134], [6.188021, 3.505731, 13.780437], [4.352225, 0.038294, 12.024328], [6.599726, 6.114977, 12.247176], [4.719474, 3.498681, 11.215103], [6.844751, -1.491267, 11.730625], [4.38013, 6.090854, 10.525798], [6.814053, 1.667444, 11.227378], [4.515053, -1.741088, 10.019611], [6.975138, 4.392312, 10.121619], [4.516528, 1.290326, 9.42615], [6.742887, 7.258832, 9.464803], [4.629313, 4.114297, 8.480676], [6.880005, -0.404674, 9.140522], [4.37873, 7.000491, 7.739304], [6.871088, 2.337289, 8.235522], [4.641538, -0.681444, 7.407404], [6.969204, 5.291267, 7.368151], [4.668307, 2.016736, 6.446874], [6.570568, 8.169972, 6.789517], [4.877992, 4.975348, 5.792661], [7.232636, 0.446541, 6.140278], [3.576092, 8.476394, 5.075977], [6.84672, 3.133723, 5.459177]]}, "relaxed_by_dft_angstrom": {"symbols": ["Ti", "Ti", "Ti", "Ti", "Ti", "Ti", "Ti", "Ti", "Ti", "Ti", "Ti", "Ti", "Ti", "Ti", "Ti", "Ti", "Ti", "Ti", "Ti", "Ti", "Ti", "Ti", "Ti", "Ti", "Ti", "Ti", "Ti", "Ti", "Si", "Ti", "Ti", "Ti", "Ti", "Ti", "Ti", "Ti", "Ti", "Ti", "Ti", "Ti", "Ti", "Ti", "Ti", "Ti", "Ti", "Ti", "Ti", "Ti", "Ti", "Ti", "Ti", "Ti", "Ti", "Ti", "Ti", "Ti", "Ti", "Ti", "Ti", "Ti", "Ti", "Ti", "Ti", "Ti", "Ti", "Ti", "Ti", "Ti", "Ti", "Ti", "Ti", "Ti", "Ti", "Ti", "Ti", "Ti", "Ti", "Ti", "Ti", "Ti", "Ti", "Ti", "Ti", "Ti", "Ti", "Ti", "Ti", "Ti", "Ti", "Ti", "Ti", "Ti", "Ti", "Ti", "Ti", "Ti", "Ti", "Ti", "Ti", "Ti", "Ti", "Ti", "Ti", "Ti", "Ti", "Ti", "Ti", "Ti", "Ti", "Ti", "Ti", "Ti"], "cell": [[9.2738, 0.0, 0.0], [0.0, 10.582654, 0.0], [2.086605, -4.938572, 19.524311]], "positions": [[8.189242, 0.086192, 15.101701], [10.399146, 6.236451, 14.996997], [8.02779, 2.997661, 15.874431], [10.269587, -1.476388, 15.561754], [8.06899, 5.771375, 16.542428], [10.465598, 1.402248, 16.176419], [7.994613, -1.967217, 17.183005], [10.36815, 4.191225, 16.954286], [8.087854, 0.89151, 17.879401], [10.366448, -3.556859, 17.74079], [8.016311, 3.780546, 18.621158], [10.338334, -0.734988, 18.33569], [8.045328, -3.998216, 19.375139], [10.354316, 2.147529, 19.045409], [1.280409, 3.777352, 0.429562], [3.569604, 9.895956, 0.320152], [1.29496, 6.656419, 1.116621], [3.650645, 2.18041, 1.028875], [1.211156, 9.453533, 1.942398], [3.592564, 5.035357, 1.579111], [1.371997, 1.705844, 2.690852], [3.554669, 7.812661, 2.3464], [1.244138, 4.574986, 3.102193], [3.481726, 0.108863, 3.140661], [1.119347, 7.294906, 3.995004], [3.867883, 2.920565, 3.738413], [0.951776, -0.357405, 4.666351], [3.144783, 5.758343, 4.476506], [8.389207, 2.219462, 13.467272], [3.073393, -2.675364, 14.413185], [8.532873, 5.062015, 13.578368], [1.420684, 0.668064, 13.593448], [9.358678, -2.603139, 12.812131], [1.434211, 3.61305, 13.849418], [8.985548, 0.19343, 11.983539], [2.014421, 6.184028, 12.225939], [9.227992, 3.239381, 11.309463], [2.226706, -1.517004, 11.772446], [9.092334, 5.996613, 10.572114], [2.097292, 1.440963, 10.997898], [9.161445, -1.768571, 10.044476], [2.270152, 4.334144, 10.202803], [9.094869, 1.238075, 9.320853], [2.123911, 7.230331, 9.452418], [9.250912, 4.014483, 8.50339], [2.210455, -0.47614, 9.036293], [9.026089, 6.915252, 7.759634], [2.258696, 2.300605, 8.19743], [9.195068, -0.786704, 7.408909], [2.303358, 5.258415, 7.411736], [9.303564, 1.973372, 6.455631], [1.918307, 8.114748, 6.770389], [9.533153, 4.936127, 5.788209], [2.595283, 0.4184, 6.121034], [8.221806, 8.454331, 5.067876], [2.214381, 3.113228, 5.458908], [3.533472, 0.036206, 15.049675], [5.775203, 6.198181, 15.000393], [3.484246, 3.090705, 15.716855], [5.63549, -1.533369, 15.542805], [3.427102, 5.807513, 16.556969], [5.761301, 1.300452, 16.30089], [3.369647, -1.963919, 17.175898], [5.721469, 4.218203, 17.004755], [3.405324, 0.921127, 17.865578], [5.740601, -3.563551, 17.756071], [3.380382, 3.753863, 18.584302], [5.687698, -0.728848, 18.360128], [3.411231, -3.987733, 19.360443], [5.729726, 2.130698, 19.045902], [5.922246, 3.770809, 0.429011], [8.227991, 9.904183, 0.295801], [5.931443, 6.649836, 1.132952], [8.291433, 2.176886, 1.02726], [5.861135, 9.458097, 1.941269], [8.22922, 5.039111, 1.557128], [6.008215, 1.713462, 2.693056], [8.187769, 7.804951, 2.34307], [5.88923, 4.578145, 3.105863], [8.117757, 0.11473, 3.135614], [5.752551, 7.298479, 4.012047], [8.507041, 2.916677, 3.736451], [5.592201, -0.357593, 4.675096], [7.794863, 5.762897, 4.466501], [3.708684, 2.19536, 13.248864], [7.752802, -2.682673, 14.436856], [3.910205, 5.097427, 13.574347], [6.131603, 0.659163, 13.753089], [4.775507, -2.634054, 12.805385], [6.121563, 3.571752, 13.815483], [4.376757, -0.000824, 12.081185], [6.66545, 6.203422, 12.21787], [4.658507, 3.464614, 11.233122], [6.892815, -1.440021, 11.762528], [4.440288, 6.036533, 10.515978], [6.732889, 1.60817, 11.257402], [4.512137, -1.761135, 10.03622], [6.912578, 4.420238, 10.134589], [4.499733, 1.242246, 9.409632], [6.774255, 7.278744, 9.472291], [4.587077, 4.066496, 8.49116], [6.84283, -0.428466, 9.101954], [4.38789, 6.956039, 7.723211], [6.856676, 2.352288, 8.232291], [4.589142, -0.738996, 7.422744], [6.946221, 5.270288, 7.394942], [4.669414, 1.981691, 6.452231], [6.565175, 8.142101, 6.78043], [4.900343, 4.945098, 5.778104], [7.226852, 0.421398, 6.15759], [3.580905, 8.454683, 5.076737], [6.85228, 3.112337, 5.46239]]}}, {"cell": "Σ13(31-40) tilt boundary with one Si", "site": "in place of one Ti, 0.1 Å from site 10, 12 neighbours at 2.65–3.11 Å and the next at 4.07", "energy_from_the_grain_eV": -0.224, "k_mesh": [4, 3, 2], "energy_eV": -278615.35955378803, "stress_GPa": [[-2.8163, -0.1762, -0.2058], [-0.1762, -0.1337, -0.1202], [-0.2058, -0.1202, -0.1694]], "total_site_moment_bohr_magnetons": 0.0, "start_made_by": "relaxation in the learned potential PET-MAD", "start_angstrom": {"symbols": ["Ti", "Ti", "Ti", "Ti", "Ti", "Ti", "Ti", "Ti", "Ti", "Ti", "Ti", "Ti", "Ti", "Ti", "Ti", "Ti", "Ti", "Ti", "Ti", "Ti", "Ti", "Ti", "Si", "Ti", "Ti", "Ti", "Ti", "Ti", "Ti", "Ti", "Ti", "Ti", "Ti", "Ti", "Ti", "Ti", "Ti", "Ti", "Ti", "Ti", "Ti", "Ti", "Ti", "Ti", "Ti", "Ti", "Ti", "Ti", "Ti", "Ti", "Ti", "Ti", "Ti", "Ti", "Ti", "Ti", "Ti", "Ti", "Ti", "Ti", "Ti", "Ti", "Ti", "Ti", "Ti", "Ti", "Ti", "Ti", "Ti", "Ti", "Ti", "Ti", "Ti", "Ti", "Ti", "Ti", "Ti", "Ti", "Ti", "Ti", "Ti", "Ti", "Ti", "Ti", "Ti", "Ti", "Ti", "Ti", "Ti", "Ti", "Ti", "Ti", "Ti", "Ti", "Ti", "Ti", "Ti", "Ti", "Ti", "Ti", "Ti", "Ti", "Ti", "Ti", "Ti", "Ti", "Ti", "Ti", "Ti", "Ti", "Ti", "Ti"], "cell": [[9.2738, 0.0, 0.0], [0.0, 10.582654, 0.0], [2.086605, -4.938572, 19.524311]], "positions": [[8.281571, -0.019052, 15.124321], [10.496478, 6.078117, 14.902886], [7.589208, 2.838756, 15.831677], [10.340096, -1.573958, 15.570979], [7.985909, 5.6586, 16.448601], [10.258657, 1.158064, 16.44893], [7.938523, -2.039035, 17.239165], [10.086892, 4.033178, 16.895555], [7.90398, 0.756329, 17.989854], [10.28877, -3.692267, 17.63446], [7.829955, 3.606276, 18.580718], [10.221119, -0.896827, 18.459238], [7.942368, -4.111559, 19.241298], [10.223489, 1.992677, 19.127542], [1.155797, 3.647688, 0.618668], [3.431796, 9.785198, 0.215545], [1.173546, 6.54671, 1.2816], [3.583888, 1.98887, 0.948977], [1.105605, 9.403044, 1.894398], [3.431814, 4.945376, 1.674916], [1.297468, 1.744367, 2.666034], [3.488166, 7.83572, 2.357787], [1.137275, 4.543523, 3.226134], [3.377832, 0.08945, 3.092204], [1.072202, 7.234048, 3.978145], [3.748881, 2.906038, 3.643708], [0.910041, -0.382283, 4.616121], [3.156026, 5.793429, 4.406752], [9.231318, 2.606299, 14.124396], [3.212989, -2.723263, 14.498404], [8.822515, 5.298446, 13.444793], [1.928028, 0.781568, 13.745326], [9.51455, -2.42245, 12.827662], [2.119292, 3.734327, 13.096544], [9.10504, 0.411071, 12.154418], [2.174786, 6.477149, 12.131082], [9.146846, 3.334571, 11.381333], [2.373076, -1.250989, 11.784409], [9.136339, 6.103383, 10.527868], [2.163406, 1.661036, 11.025174], [9.251292, -1.641553, 10.12354], [2.249204, 4.445632, 10.152137], [9.155102, 1.272842, 9.379757], [2.153521, 7.364628, 9.418079], [9.239676, 4.048994, 8.500427], [2.270696, -0.387205, 9.005994], [9.044559, 6.949213, 7.744796], [2.254694, 2.395112, 8.134846], [9.230723, -0.771209, 7.413967], [2.30436, 5.309494, 7.376224], [9.270459, 1.961868, 6.437823], [1.881699, 8.143313, 6.703213], [9.484692, 4.893799, 5.788579], [2.552267, 0.450938, 6.086926], [8.22917, 8.415693, 5.091788], [2.136313, 3.150803, 5.403949], [3.632696, -0.017674, 15.142952], [5.847306, 6.090483, 14.902784], [2.963776, 2.834746, 15.849817], [5.704953, -1.555858, 15.570933], [3.343698, 5.652704, 16.480718], [5.580905, 1.17853, 16.456781], [3.304422, -2.034258, 17.260275], [5.458095, 4.050437, 16.898551], [3.266962, 0.735772, 18.064436], [5.635712, -3.685872, 17.63217], [3.198829, 3.60172, 18.593091], [5.564372, -0.886346, 18.461173], [3.306938, -4.078457, 19.330427], [5.565584, 1.999849, 19.132759], [5.794381, 3.698135, 0.513535], [8.081352, 9.770238, 0.198423], [5.809141, 6.571083, 1.180267], [8.138739, 1.974652, 0.955845], [5.739489, 9.475427, 1.853883], [8.151303, 4.89912, 1.658433], [5.937889, 1.677398, 2.694218], [8.052817, 7.819601, 2.345952], [5.783243, 4.555664, 3.166399], [8.031505, 0.045291, 3.09338], [5.70626, 7.304549, 4.033998], [8.429545, 2.840678, 3.665442], [5.537803, -0.384366, 4.604665], [7.836261, 5.745986, 4.364391], [4.594897, 2.608799, 14.126267], [7.843329, -2.715441, 14.484859], [4.178033, 5.300046, 13.454697], [6.564997, 0.791114, 13.74527], [4.873162, -2.420354, 12.830721], [6.753395, 3.743843, 13.09463], [4.468405, 0.415212, 12.158254], [6.809753, 6.481077, 12.125235], [4.511591, 3.343054, 11.376529], [7.007467, -1.250181, 11.792839], [4.496016, 6.107959, 10.524244], [6.798386, 1.663908, 11.021318], [4.616107, -1.637416, 10.117247], [6.888958, 4.451909, 10.150369], [4.513335, 1.273357, 9.379535], [6.793054, 7.353488, 9.415899], [4.611123, 4.06736, 8.510857], [6.910259, -0.382983, 9.017995], [4.394659, 6.985158, 7.741074], [6.874663, 2.374318, 8.145185], [4.60693, -0.733274, 7.407336], [6.956311, 5.322553, 7.35041], [4.618219, 1.988142, 6.389934], [6.535433, 8.159203, 6.726547], [4.825487, 4.924568, 5.823707], [7.20219, 0.421401, 6.084068], [3.549671, 8.462298, 5.08156], [6.814764, 3.122146, 5.435275]]}, "relaxed_by_dft_angstrom": {"symbols": ["Ti", "Ti", "Ti", "Ti", "Ti", "Ti", "Ti", "Ti", "Ti", "Ti", "Ti", "Ti", "Ti", "Ti", "Ti", "Ti", "Ti", "Ti", "Ti", "Ti", "Ti", "Ti", "Si", "Ti", "Ti", "Ti", "Ti", "Ti", "Ti", "Ti", "Ti", "Ti", "Ti", "Ti", "Ti", "Ti", "Ti", "Ti", "Ti", "Ti", "Ti", "Ti", "Ti", "Ti", "Ti", "Ti", "Ti", "Ti", "Ti", "Ti", "Ti", "Ti", "Ti", "Ti", "Ti", "Ti", "Ti", "Ti", "Ti", "Ti", "Ti", "Ti", "Ti", "Ti", "Ti", "Ti", "Ti", "Ti", "Ti", "Ti", "Ti", "Ti", "Ti", "Ti", "Ti", "Ti", "Ti", "Ti", "Ti", "Ti", "Ti", "Ti", "Ti", "Ti", "Ti", "Ti", "Ti", "Ti", "Ti", "Ti", "Ti", "Ti", "Ti", "Ti", "Ti", "Ti", "Ti", "Ti", "Ti", "Ti", "Ti", "Ti", "Ti", "Ti", "Ti", "Ti", "Ti", "Ti", "Ti", "Ti", "Ti", "Ti"], "cell": [[9.2738, 0.0, 0.0], [0.0, 10.582654, 0.0], [2.086605, -4.938572, 19.524311]], "positions": [[8.285579, -0.014112, 15.115418], [10.502258, 6.086601, 14.901964], [7.589146, 2.84022, 15.837445], [10.334814, -1.567341, 15.566896], [7.984542, 5.662883, 16.442923], [10.255712, 1.165018, 16.45182], [7.933596, -2.027814, 17.235168], [10.087758, 4.041275, 16.887046], [7.903297, 0.760097, 17.99438], [10.277028, -3.69866, 17.639206], [7.83434, 3.629501, 18.576031], [10.214847, -0.896114, 18.444236], [7.934405, -4.103265, 19.268081], [10.222918, 2.006842, 19.126921], [1.155186, 3.634604, 0.591827], [3.433757, 9.794708, 0.2238], [1.169418, 6.572745, 1.269321], [3.571256, 2.009508, 0.950408], [1.091975, 9.416072, 1.900307], [3.434559, 4.980189, 1.675607], [1.295625, 1.71569, 2.674232], [3.478111, 7.82851, 2.369138], [1.140241, 4.529686, 3.195279], [3.383472, 0.08032, 3.092117], [1.069183, 7.213265, 3.968386], [3.744147, 2.892749, 3.656165], [0.909825, -0.39294, 4.621444], [3.149985, 5.768731, 4.422051], [9.232158, 2.611137, 14.125527], [3.214051, -2.714536, 14.496661], [8.824888, 5.303453, 13.447693], [1.926073, 0.793393, 13.746578], [9.512901, -2.418617, 12.826038], [2.122515, 3.746428, 13.097923], [9.112137, 0.420687, 12.150023], [2.174889, 6.481803, 12.130984], [9.152799, 3.34222, 11.38339], [2.372764, -1.240839, 11.785607], [9.141826, 6.103959, 10.524984], [2.173161, 1.670999, 11.015766], [9.249024, -1.644336, 10.120734], [2.250724, 4.451579, 10.146422], [9.163354, 1.272244, 9.376038], [2.159336, 7.364446, 9.420088], [9.236613, 4.039553, 8.510048], [2.271362, -0.386543, 9.007206], [9.052858, 6.945396, 7.749915], [2.273099, 2.385078, 8.134861], [9.239869, -0.774978, 7.414861], [2.291596, 5.289264, 7.381861], [9.280154, 1.952928, 6.452066], [1.882871, 8.135053, 6.698455], [9.489362, 4.885745, 5.747991], [2.560199, 0.437951, 6.075572], [8.238548, 8.396917, 5.102943], [2.127557, 3.149641, 5.351978], [3.63393, -0.017368, 15.141463], [5.856272, 6.093101, 14.901393], [2.962359, 2.841269, 15.854276], [5.701769, -1.556168, 15.56313], [3.345883, 5.659506, 16.469889], [5.58303, 1.17684, 16.455338], [3.303638, -2.032973, 17.241075], [5.456875, 4.049599, 16.892956], [3.264541, 0.743391, 18.061749], [5.6393, -3.68993, 17.640546], [3.191308, 3.62876, 18.57991], [5.559535, -0.873908, 18.451461], [3.298706, -4.092157, 19.308009], [5.570213, 2.029168, 19.128845], [5.776556, 3.697386, 0.514977], [8.070717, 9.781497, 0.229825], [5.815017, 6.56815, 1.184266], [8.141446, 1.991729, 0.964458], [5.728839, 9.454483, 1.865976], [8.134882, 4.886712, 1.647775], [5.925919, 1.666547, 2.694794], [8.051136, 7.814552, 2.354863], [5.77893, 4.540491, 3.157096], [8.020003, 0.035631, 3.105372], [5.701724, 7.279581, 4.060259], [8.424806, 2.841349, 3.675151], [5.542127, -0.404045, 4.610115], [7.820658, 5.735005, 4.377462], [4.595084, 2.610279, 14.12705], [7.846209, -2.710341, 14.484267], [4.182759, 5.304349, 13.455216], [6.560531, 0.795668, 13.749246], [4.873623, -2.419776, 12.826461], [6.75777, 3.750888, 13.09683], [4.47606, 0.4213, 12.158779], [6.813139, 6.484196, 12.125663], [4.514467, 3.347382, 11.380631], [7.00879, -1.23981, 11.792863], [4.499138, 6.109877, 10.531006], [6.806857, 1.676773, 11.013414], [4.61647, -1.635782, 10.115008], [6.894266, 4.460125, 10.148316], [4.521203, 1.267976, 9.379753], [6.794386, 7.35787, 9.420619], [4.617645, 4.069881, 8.518354], [6.91323, -0.379537, 9.013], [4.391472, 6.974363, 7.739931], [6.877185, 2.376707, 8.139734], [4.603224, -0.741312, 7.419285], [6.952357, 5.327363, 7.356335], [4.631227, 1.974803, 6.374769], [6.540888, 8.152979, 6.743812], [4.810998, 4.915405, 5.84661], [7.209123, 0.4091, 6.086063], [3.559841, 8.446831, 5.108736], [6.826808, 3.099731, 5.433218]]}}, {"cell": "Σ13(31-40) tilt boundary with one Si", "site": "in place of one Ti, 0.1 Å from site 17, 12 neighbours at 2.66–2.93 Å and the next at 4.12", "energy_from_the_grain_eV": 0.014, "k_mesh": [4, 3, 2], "energy_eV": -278615.1368786582, "stress_GPa": [[-2.7074, -0.0225, -0.2605], [-0.0225, 0.0758, -0.0614], [-0.2605, -0.0614, -0.5023]], "total_site_moment_bohr_magnetons": 0.0, "start_made_by": "relaxation in the learned potential PET-MAD", "start_angstrom": {"symbols": ["Ti", "Ti", "Ti", "Ti", "Si", "Ti", "Ti", "Ti", "Ti", "Ti", "Ti", "Ti", "Ti", "Ti", "Ti", "Ti", "Ti", "Ti", "Ti", "Ti", "Ti", "Ti", "Ti", "Ti", "Ti", "Ti", "Ti", "Ti", "Ti", "Ti", "Ti", "Ti", "Ti", "Ti", "Ti", "Ti", "Ti", "Ti", "Ti", "Ti", "Ti", "Ti", "Ti", "Ti", "Ti", "Ti", "Ti", "Ti", "Ti", "Ti", "Ti", "Ti", "Ti", "Ti", "Ti", "Ti", "Ti", "Ti", "Ti", "Ti", "Ti", "Ti", "Ti", "Ti", "Ti", "Ti", "Ti", "Ti", "Ti", "Ti", "Ti", "Ti", "Ti", "Ti", "Ti", "Ti", "Ti", "Ti", "Ti", "Ti", "Ti", "Ti", "Ti", "Ti", "Ti", "Ti", "Ti", "Ti", "Ti", "Ti", "Ti", "Ti", "Ti", "Ti", "Ti", "Ti", "Ti", "Ti", "Ti", "Ti", "Ti", "Ti", "Ti", "Ti", "Ti", "Ti", "Ti", "Ti", "Ti", "Ti", "Ti", "Ti"], "cell": [[9.2738, 0.0, 0.0], [0.0, 10.582654, 0.0], [2.086605, -4.938572, 19.524311]], "positions": [[8.229088, -0.014076, 15.165445], [10.378565, 6.235111, 15.039339], [7.724254, 3.100819, 15.764448], [10.367794, -1.427865, 15.495648], [7.991523, 5.801478, 16.550659], [10.22713, 1.325229, 16.389196], [7.95994, -2.068625, 17.176932], [10.142749, 4.193746, 16.957811], [7.925703, 0.833923, 17.952031], [10.262875, -3.67857, 17.710192], [7.890396, 3.750442, 18.515606], [10.221743, -0.816399, 18.354035], [7.969515, -4.127419, 19.248092], [10.243385, 2.090814, 19.07314], [1.187537, 3.671812, 0.430462], [3.456864, 9.81101, 0.305144], [1.188074, 6.596252, 1.141688], [3.576758, 2.070812, 0.961003], [1.136807, 9.368286, 1.929971], [3.500344, 4.956829, 1.533138], [1.296262, 1.618628, 2.632295], [3.461677, 7.737579, 2.36835], [1.15984, 4.507727, 3.110913], [3.409212, 0.031382, 3.124278], [1.059224, 7.242817, 4.026208], [3.801242, 2.847794, 3.693834], [0.908731, -0.414503, 4.653752], [3.135088, 5.69521, 4.415607], [9.132092, 2.437636, 13.946676], [3.174083, -2.664821, 14.453917], [8.662247, 5.218931, 13.68521], [1.978583, 0.835479, 13.69776], [9.492407, -2.483856, 12.861789], [2.038452, 3.822824, 13.198784], [9.094594, 0.309516, 12.173711], [2.146446, 6.455976, 12.153329], [9.138612, 3.364144, 11.379243], [2.346719, -1.262283, 11.791148], [9.103965, 6.061772, 10.582841], [2.128803, 1.658959, 11.049159], [9.237762, -1.694834, 10.138266], [2.233171, 4.451747, 10.158526], [9.144378, 1.236108, 9.386513], [2.132895, 7.319586, 9.445582], [9.2238, 4.028492, 8.537446], [2.256229, -0.411281, 9.034887], [9.025597, 6.914977, 7.787133], [2.237849, 2.357513, 8.168865], [9.22341, -0.805597, 7.435889], [2.289835, 5.272702, 7.370916], [9.271306, 1.931713, 6.448479], [1.881539, 8.111756, 6.751373], [9.458367, 4.875053, 5.818541], [2.565521, 0.379997, 6.12607], [8.192597, 8.382084, 5.110554], [2.160409, 3.05776, 5.411656], [3.63798, 0.043465, 15.15385], [5.897254, 6.152123, 14.934224], [3.035789, 2.911458, 15.864651], [5.685501, -1.489254, 15.543943], [3.364725, 5.720663, 16.451464], [5.642217, 1.338612, 16.393095], [3.295776, -2.048692, 17.195351], [5.58733, 4.202462, 16.891932], [3.290796, 0.786449, 17.955248], [5.682545, -3.652369, 17.653687], [3.258847, 3.676877, 18.549452], [5.60578, -0.823657, 18.344592], [3.335248, -4.07775, 19.298749], [5.609378, 2.094154, 19.077175], [5.828114, 3.667664, 0.41048], [8.146615, 9.796625, 0.324756], [5.827574, 6.609062, 1.126583], [8.193399, 2.068268, 0.969683], [5.766292, 9.395433, 1.865964], [8.128367, 4.95098, 1.544927], [5.933691, 1.626085, 2.640337], [8.090076, 7.73758, 2.37878], [5.791424, 4.512631, 3.105567], [8.042171, 0.029379, 3.129812], [5.696465, 7.255753, 4.016366], [8.44357, 2.845717, 3.700974], [5.544446, -0.421505, 4.637614], [7.766243, 5.695224, 4.420867], [4.568483, 2.633612, 14.098458], [7.828693, -2.729165, 14.543], [4.1522, 5.31085, 13.472812], [6.564005, 0.781972, 13.719992], [4.865088, -2.441143, 12.840288], [6.711659, 3.70738, 12.989398], [4.469238, 0.384184, 12.152032], [6.800471, 6.454419, 12.182512], [4.448682, 3.316797, 11.39445], [6.991449, -1.289836, 11.801353], [4.484624, 6.082952, 10.563614], [6.801551, 1.646285, 11.03114], [4.599209, -1.675177, 10.125196], [6.853573, 4.417189, 10.14166], [4.500977, 1.245795, 9.396195], [6.777723, 7.327466, 9.443395], [4.579886, 4.02199, 8.524252], [6.896932, -0.415811, 9.035271], [4.38851, 6.919523, 7.783038], [6.879691, 2.351077, 8.152429], [4.59067, -0.79593, 7.430206], [6.922839, 5.273164, 7.378801], [4.631668, 1.934397, 6.443343], [6.516016, 8.110693, 6.746897], [4.827679, 4.883986, 5.810202], [7.200601, 0.377166, 6.121048], [3.547823, 8.385939, 5.103691], [6.796946, 3.058987, 5.408931]]}, "relaxed_by_dft_angstrom": {"symbols": ["Ti", "Ti", "Ti", "Ti", "Si", "Ti", "Ti", "Ti", "Ti", "Ti", "Ti", "Ti", "Ti", "Ti", "Ti", "Ti", "Ti", "Ti", "Ti", "Ti", "Ti", "Ti", "Ti", "Ti", "Ti", "Ti", "Ti", "Ti", "Ti", "Ti", "Ti", "Ti", "Ti", "Ti", "Ti", "Ti", "Ti", "Ti", "Ti", "Ti", "Ti", "Ti", "Ti", "Ti", "Ti", "Ti", "Ti", "Ti", "Ti", "Ti", "Ti", "Ti", "Ti", "Ti", "Ti", "Ti", "Ti", "Ti", "Ti", "Ti", "Ti", "Ti", "Ti", "Ti", "Ti", "Ti", "Ti", "Ti", "Ti", "Ti", "Ti", "Ti", "Ti", "Ti", "Ti", "Ti", "Ti", "Ti", "Ti", "Ti", "Ti", "Ti", "Ti", "Ti", "Ti", "Ti", "Ti", "Ti", "Ti", "Ti", "Ti", "Ti", "Ti", "Ti", "Ti", "Ti", "Ti", "Ti", "Ti", "Ti", "Ti", "Ti", "Ti", "Ti", "Ti", "Ti", "Ti", "Ti", "Ti", "Ti", "Ti", "Ti"], "cell": [[9.2738, 0.0, 0.0], [0.0, 10.582654, 0.0], [2.086605, -4.938572, 19.524311]], "positions": [[8.236569, 0.015384, 15.165962], [10.426001, 6.18927, 14.983324], [7.648749, 2.967264, 15.791216], [10.378421, -1.462741, 15.485815], [8.002701, 5.738976, 16.492751], [10.263267, 1.258886, 16.408821], [7.959999, -2.078288, 17.172278], [10.089058, 4.134705, 16.863646], [7.927525, 0.809161, 17.964321], [10.288148, -3.740802, 17.673591], [7.880195, 3.720504, 18.532926], [10.223748, -0.865613, 18.363757], [7.971076, -4.127809, 19.263936], [10.242265, 2.060082, 19.074276], [1.190027, 3.660053, 0.447829], [3.450388, 9.790852, 0.299588], [1.189907, 6.603968, 1.148167], [3.585927, 2.06548, 0.97079], [1.127994, 9.381878, 1.923933], [3.498578, 4.956188, 1.538513], [1.302417, 1.624448, 2.625476], [3.457078, 7.746289, 2.377219], [1.159096, 4.515325, 3.120166], [3.410125, 0.037891, 3.122752], [1.056345, 7.247783, 4.031716], [3.795119, 2.845324, 3.687104], [0.91777, -0.409235, 4.650612], [3.127971, 5.698961, 4.421427], [9.186688, 2.546895, 14.07855], [3.188485, -2.663091, 14.429842], [8.63227, 5.287449, 13.678577], [1.966322, 0.849827, 13.710656], [9.476692, -2.461681, 12.839701], [2.073666, 3.808581, 13.165405], [9.091165, 0.363754, 12.180141], [2.154069, 6.465212, 12.13545], [9.154811, 3.340943, 11.401228], [2.343784, -1.246183, 11.795201], [9.102347, 6.053894, 10.594779], [2.135864, 1.652016, 11.032056], [9.225351, -1.67697, 10.15152], [2.237413, 4.452003, 10.148742], [9.142874, 1.238101, 9.391672], [2.126787, 7.331563, 9.454017], [9.222344, 4.025873, 8.541875], [2.249772, -0.410175, 9.026498], [9.028466, 6.91646, 7.796164], [2.240785, 2.36151, 8.161928], [9.214456, -0.802968, 7.435059], [2.286278, 5.280938, 7.377947], [9.273509, 1.934634, 6.445348], [1.885201, 8.11324, 6.758321], [9.452075, 4.87952, 5.825675], [2.563487, 0.38298, 6.124514], [8.192529, 8.383062, 5.109029], [2.158837, 3.063105, 5.417441], [3.638817, 0.048758, 15.149947], [5.892046, 6.191079, 14.931688], [2.999491, 2.897281, 15.869871], [5.701996, -1.476308, 15.54046], [3.369606, 5.70413, 16.42547], [5.626778, 1.306057, 16.414926], [3.29344, -2.067705, 17.182782], [5.536792, 4.199584, 16.893351], [3.29249, 0.763375, 17.983865], [5.700269, -3.656048, 17.617496], [3.218925, 3.667892, 18.539835], [5.5982, -0.85125, 18.357444], [3.356704, -4.083626, 19.275616], [5.607008, 2.081638, 19.080628], [5.825539, 3.66767, 0.434054], [8.129606, 9.795338, 0.326249], [5.826892, 6.600563, 1.140575], [8.20483, 2.049081, 0.963846], [5.761667, 9.389344, 1.901433], [8.135444, 4.943879, 1.542451], [5.946882, 1.630321, 2.647231], [8.093174, 7.739522, 2.375316], [5.79313, 4.511463, 3.109266], [8.047248, 0.032437, 3.144333], [5.694494, 7.251536, 4.023599], [8.444223, 2.847569, 3.691758], [5.546722, -0.415787, 4.640269], [7.762666, 5.696028, 4.419732], [4.603204, 2.658252, 14.130061], [7.841697, -2.686751, 14.533005], [4.154668, 5.322889, 13.450885], [6.565211, 0.832214, 13.720491], [4.855154, -2.413145, 12.837372], [6.742671, 3.754141, 12.99688], [4.460421, 0.406671, 12.149262], [6.786498, 6.49353, 12.174895], [4.467157, 3.31236, 11.4002], [6.977845, -1.246607, 11.800945], [4.486353, 6.082385, 10.552395], [6.798932, 1.667917, 11.013408], [4.590616, -1.67017, 10.126529], [6.857594, 4.42117, 10.149295], [4.499587, 1.246176, 9.392788], [6.785797, 7.336461, 9.448673], [4.586858, 4.021219, 8.519314], [6.890901, -0.411582, 9.031891], [4.390525, 6.926007, 7.790065], [6.88204, 2.352915, 8.145737], [4.583316, -0.790432, 7.425748], [6.919802, 5.281633, 7.381524], [4.632846, 1.940512, 6.432649], [6.521011, 8.112531, 6.753362], [4.821518, 4.889931, 5.812988], [7.201583, 0.378311, 6.119021], [3.550453, 8.38721, 5.105462], [6.796362, 3.060251, 5.409619]]}}, {"cell": "Σ13(31-40) tilt boundary with one Si", "site": "interstitial, 9 neighbours at 2.43–2.82 Å and the next at 3.57", "energy_from_the_grain_eV": 0.234, "k_mesh": [4, 3, 2], "energy_eV": -281119.24209087045, "stress_GPa": [[-3.723, -0.3, -0.2914], [-0.3, -1.2483, -0.0315], [-0.2914, -0.0315, -1.9159]], "total_site_moment_bohr_magnetons": 0.0, "start_made_by": "relaxation in the learned potential PET-MAD", "start_angstrom": {"symbols": ["Ti", "Ti", "Ti", "Ti", "Ti", "Ti", "Ti", "Ti", "Ti", "Ti", "Ti", "Ti", "Ti", "Ti", "Ti", "Ti", "Ti", "Ti", "Ti", "Ti", "Ti", "Ti", "Ti", "Ti", "Ti", "Ti", "Ti", "Ti", "Ti", "Ti", "Ti", "Ti", "Ti", "Ti", "Ti", "Ti", "Ti", "Ti", "Ti", "Ti", "Ti", "Ti", "Ti", "Ti", "Ti", "Ti", "Ti", "Ti", "Ti", "Ti", "Ti", "Ti", "Ti", "Ti", "Ti", "Ti", "Ti", "Ti", "Ti", "Ti", "Ti", "Ti", "Ti", "Ti", "Ti", "Ti", "Ti", "Ti", "Ti", "Ti", "Ti", "Ti", "Ti", "Ti", "Ti", "Ti", "Ti", "Ti", "Ti", "Ti", "Ti", "Ti", "Ti", "Ti", "Ti", "Ti", "Ti", "Ti", "Ti", "Ti", "Ti", "Ti", "Ti", "Ti", "Ti", "Ti", "Ti", "Ti", "Ti", "Ti", "Ti", "Ti", "Ti", "Ti", "Ti", "Ti", "Ti", "Ti", "Ti", "Ti", "Ti", "Ti", "Si"], "cell": [[9.2738, 0.0, 0.0], [0.0, 10.582654, 0.0], [2.086605, -4.938572, 19.524311]], "positions": [[8.267003, 0.00727, 15.127322], [10.48463, 6.103835, 14.877392], [7.596858, 2.865412, 15.821275], [10.34633, -1.533386, 15.524006], [7.98622, 5.663276, 16.370378], [10.225289, 1.220807, 16.427318], [7.925742, -2.034101, 17.131056], [10.091684, 4.095026, 16.916905], [7.904835, 0.768478, 17.969578], [10.268253, -3.662873, 17.59882], [7.817438, 3.608644, 18.533319], [10.199416, -0.877899, 18.392427], [7.917771, -4.056613, 19.073773], [10.19982, 2.041809, 19.128178], [1.14243, 3.690178, 0.453084], [3.444279, 9.810888, 0.244745], [1.17211, 6.559137, 1.15792], [3.404517, 2.037543, 0.827267], [1.04698, 9.401092, 1.857403], [3.520191, 4.892856, 1.591638], [1.205054, 1.594199, 2.654502], [3.422136, 7.73287, 2.340274], [1.207368, 4.495873, 3.132563], [3.310913, -0.067191, 3.044572], [1.108166, 7.295895, 4.005529], [3.753512, 2.730616, 3.572662], [0.884289, -0.41329, 4.623998], [3.199407, 5.654269, 4.384246], [9.22887, 2.635203, 14.098742], [3.213558, -2.698884, 14.465169], [8.834931, 5.303032, 13.402683], [1.932134, 0.818194, 13.747423], [9.518729, -2.427541, 12.805281], [2.121458, 3.760204, 13.076638], [9.1157, 0.402338, 12.197787], [2.195524, 6.50242, 12.106567], [9.158617, 3.339926, 11.348948], [2.37071, -1.219077, 11.803427], [9.158995, 6.100357, 10.510623], [2.172219, 1.664347, 11.047307], [9.285457, -1.626717, 10.162518], [2.274098, 4.456269, 10.143674], [9.185121, 1.250554, 9.404237], [2.177552, 7.362251, 9.422574], [9.272427, 4.034455, 8.441111], [2.27207, -0.37494, 8.988529], [9.108302, 6.962702, 7.781511], [2.287642, 2.382799, 8.184243], [9.221206, -0.836388, 7.477089], [2.381165, 5.304578, 7.378725], [9.419871, 1.804855, 6.523932], [1.917802, 8.138466, 6.722795], [9.654684, 5.007119, 5.803219], [2.640428, 0.368941, 6.076986], [8.205133, 8.420522, 5.112161], [2.194416, 3.051513, 5.435869], [3.622923, 0.005651, 15.138898], [5.83903, 6.10884, 14.879291], [2.945435, 2.870013, 15.828411], [5.697557, -1.531695, 15.494252], [3.3375, 5.664792, 16.402574], [5.60218, 1.21446, 16.42077], [3.2985, -2.026562, 17.197942], [5.451876, 4.079702, 16.888286], [3.249054, 0.790363, 17.96845], [5.595204, -3.685025, 17.573363], [3.173488, 3.65136, 18.575566], [5.560728, -0.84477, 18.359793], [3.239356, -4.11718, 19.244524], [5.584793, 2.024418, 19.101637], [5.777589, 3.6293, 0.414922], [8.001786, 9.839286, 0.292702], [5.815179, 6.477308, 1.204561], [8.145253, 2.07677, 1.001454], [5.714584, 9.199537, 1.8951], [8.118946, 4.916753, 1.609074], [5.683325, 1.353414, 2.049547], [8.094128, 7.754458, 2.376515], [5.933779, 4.256966, 3.174569], [7.908901, 0.058038, 3.162247], [5.733095, 7.159486, 4.007589], [8.462968, 2.855674, 3.8744], [5.505967, -0.461634, 4.600737], [7.837729, 5.700315, 4.450171], [4.58904, 2.638971, 14.106581], [7.859269, -2.695145, 14.449411], [4.183094, 5.311403, 13.419002], [6.569496, 0.814235, 13.75521], [4.8652, -2.429815, 12.804106], [6.755399, 3.771926, 13.108329], [4.4687, 0.406927, 12.203939], [6.823161, 6.490969, 12.128005], [4.539699, 3.349781, 11.360607], [7.010618, -1.23968, 11.83008], [4.528274, 6.104831, 10.51307], [6.807723, 1.641134, 11.112343], [4.600722, -1.637353, 10.145853], [6.923915, 4.489897, 10.171367], [4.503867, 1.260009, 9.438226], [6.827472, 7.435278, 9.472447], [4.65858, 4.06743, 8.500071], [6.907381, -0.395981, 9.101855], [4.436729, 6.968685, 7.772908], [6.843187, 2.272321, 8.440435], [4.605453, -0.756764, 7.430843], [6.921566, 5.568704, 7.452585], [4.677417, 2.006986, 6.567698], [6.501078, 8.203943, 6.727366], [4.934203, 4.86328, 5.801683], [7.183944, 0.46194, 6.256506], [3.611152, 8.345365, 5.106457], [7.309156, 3.467375, 6.221744], [6.206276, 1.949012, 4.45063]]}, "relaxed_by_dft_angstrom": {"symbols": ["Ti", "Ti", "Ti", "Ti", "Ti", "Ti", "Ti", "Ti", "Ti", "Ti", "Ti", "Ti", "Ti", "Ti", "Ti", "Ti", "Ti", "Ti", "Ti", "Ti", "Ti", "Ti", "Ti", "Ti", "Ti", "Ti", "Ti", "Ti", "Ti", "Ti", "Ti", "Ti", "Ti", "Ti", "Ti", "Ti", "Ti", "Ti", "Ti", "Ti", "Ti", "Ti", "Ti", "Ti", "Ti", "Ti", "Ti", "Ti", "Ti", "Ti", "Ti", "Ti", "Ti", "Ti", "Ti", "Ti", "Ti", "Ti", "Ti", "Ti", "Ti", "Ti", "Ti", "Ti", "Ti", "Ti", "Ti", "Ti", "Ti", "Ti", "Ti", "Ti", "Ti", "Ti", "Ti", "Ti", "Ti", "Ti", "Ti", "Ti", "Ti", "Ti", "Ti", "Ti", "Ti", "Ti", "Ti", "Ti", "Ti", "Ti", "Ti", "Ti", "Ti", "Ti", "Ti", "Ti", "Ti", "Ti", "Ti", "Ti", "Ti", "Ti", "Ti", "Ti", "Ti", "Ti", "Ti", "Ti", "Ti", "Ti", "Ti", "Ti", "Si"], "cell": [[9.2738, 0.0, 0.0], [0.0, 10.582654, 0.0], [2.086605, -4.938572, 19.524311]], "positions": [[8.271318, 0.00437, 15.117168], [10.492676, 6.091757, 14.87791], [7.594387, 2.848146, 15.830795], [10.345426, -1.531842, 15.513422], [7.988331, 5.640075, 16.351546], [10.218528, 1.211, 16.428017], [7.920166, -2.049499, 17.113273], [10.093157, 4.079869, 16.915401], [7.900355, 0.742713, 17.980666], [10.280738, -3.667597, 17.578919], [7.810553, 3.592067, 18.522237], [10.195735, -0.894301, 18.369935], [7.921024, -4.080625, 19.065215], [10.186033, 2.035712, 19.127389], [1.150011, 3.689981, 0.445216], [3.440094, 9.786394, 0.24538], [1.162054, 6.558819, 1.179507], [3.424965, 2.021868, 0.827702], [1.051188, 9.406751, 1.871613], [3.515549, 4.854568, 1.579619], [1.237906, 1.596784, 2.641995], [3.422082, 7.723161, 2.352451], [1.20233, 4.50978, 3.119939], [3.31747, -0.045758, 3.056736], [1.092128, 7.335445, 4.027123], [3.770015, 2.732347, 3.622272], [0.854589, -0.366382, 4.669377], [3.192911, 5.638219, 4.357586], [9.235348, 2.641449, 14.108817], [3.21126, -2.700842, 14.471478], [8.84496, 5.308989, 13.403181], [1.934622, 0.817869, 13.759469], [9.515306, -2.425907, 12.799874], [2.129792, 3.769559, 13.089096], [9.117706, 0.413684, 12.205816], [2.193449, 6.493506, 12.128609], [9.166895, 3.353766, 11.357576], [2.369222, -1.210188, 11.795987], [9.168223, 6.106893, 10.514658], [2.16759, 1.678331, 11.079506], [9.277072, -1.624038, 10.152549], [2.297947, 4.456209, 10.140287], [9.186259, 1.24816, 9.447146], [2.180956, 7.379475, 9.45718], [9.280316, 4.050311, 8.430913], [2.274783, -0.367145, 9.005199], [9.097967, 7.031506, 7.80822], [2.280279, 2.394588, 8.201326], [9.227433, -0.766299, 7.474278], [2.363239, 5.345625, 7.392416], [9.401271, 1.859078, 6.539046], [1.924593, 8.167974, 6.75302], [9.61961, 5.006513, 5.809376], [2.669836, 0.378882, 6.05795], [8.170912, 8.421594, 5.112444], [2.144723, 3.041158, 5.445675], [3.621605, -0.002108, 15.139922], [5.842703, 6.095776, 14.876263], [2.944133, 2.854179, 15.836411], [5.697441, -1.547828, 15.469607], [3.337074, 5.640478, 16.390505], [5.594084, 1.191036, 16.429039], [3.303017, -2.035585, 17.187323], [5.44744, 4.058057, 16.890125], [3.239664, 0.778246, 17.982108], [5.599629, -3.709256, 17.558744], [3.17543, 3.635738, 18.582455], [5.557664, -0.871007, 18.348866], [3.260174, -4.13876, 19.222005], [5.574221, 2.004322, 19.103507], [5.779003, 3.600791, 0.39405], [8.015441, 9.825618, 0.263542], [5.797194, 6.478168, 1.198822], [8.181132, 2.04776, 0.966697], [5.725839, 9.214014, 1.870157], [8.109327, 4.899296, 1.57274], [5.742536, 1.39478, 2.113719], [8.0792, 7.740144, 2.383623], [5.925308, 4.235086, 3.214588], [7.904177, 0.066158, 3.204063], [5.715325, 7.098269, 4.02463], [8.487752, 2.860783, 3.848376], [5.479907, -0.526519, 4.585652], [7.886064, 5.685023, 4.368536], [4.588825, 2.636254, 14.113277], [7.864351, -2.694743, 14.441442], [4.19386, 5.314331, 13.42106], [6.558644, 0.810988, 13.766794], [4.85415, -2.434194, 12.788293], [6.763181, 3.765229, 13.116741], [4.473497, 0.404735, 12.203985], [6.83077, 6.481714, 12.136913], [4.542408, 3.348266, 11.370505], [7.011881, -1.234034, 11.835649], [4.527604, 6.107248, 10.531505], [6.806083, 1.657061, 11.110369], [4.607283, -1.633682, 10.138483], [6.936584, 4.486103, 10.176751], [4.488414, 1.264474, 9.461267], [6.826588, 7.415062, 9.504771], [4.719897, 4.105578, 8.4554], [6.897132, -0.377158, 9.09914], [4.424627, 7.007667, 7.827359], [6.863113, 2.256104, 8.381685], [4.590699, -0.720627, 7.414016], [6.958254, 5.620969, 7.386785], [4.700487, 2.004334, 6.535264], [6.5182, 8.253246, 6.776623], [4.870605, 4.946713, 5.835771], [7.21715, 0.450153, 6.211359], [3.609339, 8.2974, 5.113027], [7.197973, 3.489057, 6.133341], [6.186707, 1.932394, 4.445472]]}}, {"cell": "clean (10-11) twin boundary", "k_mesh": [4, 6, 1], "energy_eV": -210366.14538684112, "stress_GPa": [[1.9174, 0.0083, -0.1148], [0.0083, -0.379, 0.297], [-0.1148, 0.297, -0.4918]], "total_site_moment_bohr_magnetons": 0.0, "start_made_by": "relaxation in the learned potential PET-MAD", "start_angstrom": {"symbols": ["Ti", "Ti", "Ti", "Ti", "Ti", "Ti", "Ti", "Ti", "Ti", "Ti", "Ti", "Ti", "Ti", "Ti", "Ti", "Ti", "Ti", "Ti", "Ti", "Ti", "Ti", "Ti", "Ti", "Ti", "Ti", "Ti", "Ti", "Ti", "Ti", "Ti", "Ti", "Ti", "Ti", "Ti", "Ti", "Ti", "Ti", "Ti", "Ti", "Ti", "Ti", "Ti", "Ti", "Ti", "Ti", "Ti", "Ti", "Ti", "Ti", "Ti", "Ti", "Ti", "Ti", "Ti", "Ti", "Ti", "Ti", "Ti", "Ti", "Ti", "Ti", "Ti", "Ti", "Ti", "Ti", "Ti", "Ti", "Ti", "Ti", "Ti", "Ti", "Ti", "Ti", "Ti", "Ti", "Ti", "Ti", "Ti", "Ti", "Ti", "Ti", "Ti", "Ti", "Ti"], "cell": [[8.8053, -0.0, 0.0], [-1.46755, 5.287906, 0.0], [-0.073378, 0.969449, 31.313173]], "positions": [[3.486124, 5.436102, 23.640529], [3.490704, 1.723911, 25.576501], [2.013436, 4.234139, 25.853377], [0.542851, 2.951038, 27.968863], [3.483304, 5.728514, 27.950425], [2.016021, 4.259084, 30.094539], [0.551189, 1.717879, 30.318815], [3.560421, 4.540173, 1.024664], [2.095589, 1.998968, 1.24894], [0.628306, 0.529538, 3.393053], [3.568759, 3.307015, 3.374616], [2.098174, 2.023913, 5.490102], [3.556006, 4.534141, 5.766978], [0.625486, 0.82195, 7.702949], [2.029194, 2.969499, 23.308551], [0.556047, 1.35005, 21.420337], [3.504996, 4.187497, 21.060325], [2.030999, 2.549173, 19.199311], [2.048123, 5.394744, 18.825165], [3.50841, 3.748591, 16.974285], [2.059592, 1.309107, 16.595718], [2.052018, 4.948945, 14.74776], [0.6032, 2.509461, 14.369194], [2.063487, 0.863308, 12.518314], [2.080611, 3.708879, 12.144168], [0.606614, 2.070555, 10.283154], [3.555563, 4.908002, 9.923141], [2.082416, 3.288553, 8.034928], [6.421224, 5.436102, 23.640529], [6.425804, 1.723911, 25.576501], [4.948536, 4.234139, 25.853377], [3.477951, 2.951038, 27.968863], [6.418404, 5.728514, 27.950425], [4.951121, 4.259084, 30.094539], [3.486289, 1.717879, 30.318815], [6.495521, 4.540173, 1.024664], [5.030689, 1.998968, 1.24894], [3.563406, 0.529538, 3.393053], [6.503859, 3.307015, 3.374616], [5.033274, 2.023913, 5.490102], [6.491106, 4.534141, 5.766978], [3.560586, 0.82195, 7.702949], [4.964294, 2.969499, 23.308551], [3.491147, 1.35005, 21.420337], [6.440096, 4.187497, 21.060325], [4.966099, 2.549173, 19.199311], [4.983223, 5.394744, 18.825165], [6.44351, 3.748591, 16.974285], [4.994692, 1.309107, 16.595718], [4.987118, 4.948945, 14.74776], [3.5383, 2.509461, 14.369194], [4.998587, 0.863308, 12.518314], [5.015711, 3.708879, 12.144168], [3.541714, 2.070555, 10.283154], [6.490663, 4.908002, 9.923141], [5.017516, 3.288553, 8.034928], [0.551024, 5.436102, 23.640529], [0.555604, 1.723911, 25.576501], [-0.921664, 4.234139, 25.853377], [6.413051, 2.951038, 27.968863], [0.548204, 5.728514, 27.950425], [-0.919079, 4.259084, 30.094539], [6.421389, 1.717879, 30.318815], [0.625321, 4.540173, 1.024664], [7.965789, 1.998968, 1.24894], [6.498506, 0.529538, 3.393053], [0.633659, 3.307015, 3.374616], [7.968374, 2.023913, 5.490102], [0.620906, 4.534141, 5.766978], [6.495686, 0.82195, 7.702949], [7.899394, 2.969499, 23.308551], [6.426247, 1.35005, 21.420337], [0.569896, 4.187497, 21.060325], [7.901199, 2.549173, 19.199311], [-0.886977, 5.394744, 18.825165], [0.57331, 3.748591, 16.974285], [7.929792, 1.309107, 16.595718], [-0.883082, 4.948945, 14.74776], [6.4734, 2.509461, 14.369194], [7.933687, 0.863308, 12.518314], [-0.854489, 3.708879, 12.144168], [6.476814, 2.070555, 10.283154], [0.620463, 4.908002, 9.923141], [-0.852684, 3.288553, 8.034928]]}, "relaxed_by_dft_angstrom": {"symbols": ["Ti", "Ti", "Ti", "Ti", "Ti", "Ti", "Ti", "Ti", "Ti", "Ti", "Ti", "Ti", "Ti", "Ti", "Ti", "Ti", "Ti", "Ti", "Ti", "Ti", "Ti", "Ti", "Ti", "Ti", "Ti", "Ti", "Ti", "Ti", "Ti", "Ti", "Ti", "Ti", "Ti", "Ti", "Ti", "Ti", "Ti", "Ti", "Ti", "Ti", "Ti", "Ti", "Ti", "Ti", "Ti", "Ti", "Ti", "Ti", "Ti", "Ti", "Ti", "Ti", "Ti", "Ti", "Ti", "Ti", "Ti", "Ti", "Ti", "Ti", "Ti", "Ti", "Ti", "Ti", "Ti", "Ti", "Ti", "Ti", "Ti", "Ti", "Ti", "Ti", "Ti", "Ti", "Ti", "Ti", "Ti", "Ti", "Ti", "Ti", "Ti", "Ti", "Ti", "Ti"], "cell": [[8.8053, 0.0, 0.0], [-1.46755, 5.287906, 0.0], [-0.073378, 0.969449, 31.313173]], "positions": [[3.495286, 5.414456, 23.63594], [3.494652, 1.707471, 25.536297], [2.023453, 4.215751, 25.852533], [0.554068, 2.956346, 27.962268], [3.489871, 5.748814, 27.931642], [2.02027, 4.261156, 30.074581], [0.552258, 1.728696, 30.354635], [3.559352, 4.529356, 0.988843], [2.09134, 1.996896, 1.268897], [0.621739, 0.509238, 3.411836], [3.557542, 3.301706, 3.381211], [2.088157, 2.042301, 5.490946], [3.552058, 4.550581, 5.807181], [0.616324, 0.843596, 7.707539], [2.031868, 2.946477, 23.2965], [0.565775, 1.336462, 21.414758], [3.506016, 4.17412, 21.056302], [2.039961, 2.541914, 19.194436], [2.046486, 5.387071, 18.822816], [3.515363, 3.746804, 16.9704], [2.055124, 1.305577, 16.597514], [2.056486, 4.952475, 14.745965], [0.596247, 2.511248, 14.373079], [2.065124, 0.870981, 12.520663], [2.071649, 3.716138, 12.149042], [0.605594, 2.083932, 10.287177], [3.545835, 4.92159, 9.92872], [2.079742, 3.311575, 8.046978], [6.430386, 5.414456, 23.63594], [6.429752, 1.707471, 25.536297], [4.958553, 4.215751, 25.852533], [3.489168, 2.956346, 27.962268], [6.424971, 5.748814, 27.931642], [4.95537, 4.261156, 30.074581], [3.487358, 1.728696, 30.354635], [6.494452, 4.529356, 0.988843], [5.02644, 1.996896, 1.268897], [3.556839, 0.509238, 3.411836], [6.492642, 3.301706, 3.381211], [5.023257, 2.042301, 5.490946], [6.487158, 4.550581, 5.807181], [3.551424, 0.843596, 7.707539], [4.966968, 2.946477, 23.2965], [3.500875, 1.336462, 21.414758], [6.441116, 4.17412, 21.056302], [4.975061, 2.541914, 19.194436], [4.981586, 5.387071, 18.822816], [6.450463, 3.746804, 16.9704], [4.990224, 1.305577, 16.597514], [4.991586, 4.952475, 14.745965], [3.531347, 2.511248, 14.373079], [5.000224, 0.870981, 12.520663], [5.006749, 3.716138, 12.149042], [3.540694, 2.083932, 10.287177], [6.480935, 4.92159, 9.92872], [5.014842, 3.311575, 8.046978], [0.560186, 5.414456, 23.63594], [0.559552, 1.707471, 25.536297], [-0.911647, 4.215751, 25.852533], [6.424268, 2.956346, 27.962268], [0.554771, 5.748814, 27.931642], [-0.91483, 4.261156, 30.074581], [6.422458, 1.728696, 30.354635], [0.624252, 4.529356, 0.988843], [7.96154, 1.996896, 1.268897], [6.491939, 0.509238, 3.411836], [0.622442, 3.301706, 3.381211], [7.958357, 2.042301, 5.490946], [0.616958, 4.550581, 5.807181], [6.486524, 0.843596, 7.707539], [7.902068, 2.946477, 23.2965], [6.435975, 1.336462, 21.414758], [0.570916, 4.17412, 21.056302], [7.910161, 2.541914, 19.194436], [-0.888614, 5.387071, 18.822816], [0.580263, 3.746804, 16.9704], [7.925324, 1.305577, 16.597514], [-0.878614, 4.952475, 14.745965], [6.466447, 2.511248, 14.373079], [7.935324, 0.870981, 12.520663], [-0.863451, 3.716138, 12.149042], [6.475794, 2.083932, 10.287177], [0.610735, 4.92159, 9.92872], [-0.855358, 3.311575, 8.046978]]}}, {"cell": "(10-11) twin boundary with one Si", "site": "in place of one Ti, 0.1 Å from site 2, with like sites only 2.94 Å apart, 11 neighbours at 2.63–2.92 Å and the next at 4.05", "energy_from_the_grain_eV": -0.186, "k_mesh": [4, 6, 1], "energy_eV": -208502.55881213627, "stress_GPa": [[1.7607, -0.0381, -0.1064], [-0.0381, 0.3483, 0.3076], [-0.1064, 0.3076, 0.2193]], "total_site_moment_bohr_magnetons": 0.0, "start_made_by": "relaxation in the learned potential PET-MAD", "start_angstrom": {"symbols": ["Ti", "Ti", "Ti", "Ti", "Ti", "Ti", "Ti", "Ti", "Ti", "Ti", "Ti", "Ti", "Ti", "Ti", "Ti", "Ti", "Ti", "Ti", "Ti", "Ti", "Ti", "Ti", "Ti", "Ti", "Ti", "Ti", "Ti", "Ti", "Ti", "Ti", "Ti", "Ti", "Ti", "Ti", "Ti", "Ti", "Ti", "Ti", "Ti", "Ti", "Ti", "Ti", "Ti", "Ti", "Ti", "Ti", "Ti", "Ti", "Ti", "Ti", "Ti", "Ti", "Ti", "Ti", "Ti", "Ti", "Ti", "Ti", "Ti", "Ti", "Ti", "Ti", "Ti", "Ti", "Ti", "Ti", "Si", "Ti", "Ti", "Ti", "Ti", "Ti", "Ti", "Ti", "Ti", "Ti", "Ti", "Ti", "Ti", "Ti", "Ti", "Ti", "Ti", "Ti"], "cell": [[8.8053, 0.0, 0.0], [-1.46755, 5.287906, 0.0], [-0.073378, 0.969449, 31.313173]], "positions": [[3.499017, 5.438918, 23.652436], [3.505853, 1.7269, 25.571051], [2.033633, 4.238595, 25.884379], [0.55304, 2.971196, 28.00799], [3.494558, 5.772407, 28.003092], [2.006105, 4.256967, 30.114155], [0.568816, 1.745369, 30.437666], [3.601576, 4.501136, 0.946102], [2.087619, 1.99086, 1.397544], [0.695065, 0.424362, 3.418777], [3.483085, 3.207503, 3.390756], [2.086353, 2.027975, 5.38725], [3.588515, 4.523096, 5.868555], [0.629162, 0.851068, 7.641862], [2.034394, 2.967789, 23.322347], [0.571335, 1.360623, 21.423888], [3.508601, 4.194721, 21.069967], [2.043668, 2.565377, 19.194698], [2.048046, 5.406914, 18.827553], [3.516541, 3.768433, 16.961059], [2.055305, 1.323426, 16.592086], [2.056715, 4.971033, 14.728493], [0.595395, 2.52733, 14.361304], [2.062488, 0.885444, 12.498466], [2.069213, 3.729999, 12.122821], [0.600778, 2.09026, 10.250181], [3.539796, 4.936754, 9.884021], [2.063627, 3.304719, 8.014668], [6.43689, 5.438594, 23.654186], [6.432328, 1.729202, 25.560089], [4.960709, 4.246099, 25.886903], [3.485356, 2.970624, 27.992872], [6.438888, 5.769061, 27.988827], [4.961975, 4.245737, 30.091976], [3.465154, 1.743878, 30.435847], [6.474484, 4.493069, 0.949026], [5.037861, 1.974045, 1.371633], [3.537912, 0.28116, 3.430515], [6.609925, 3.272953, 3.395831], [5.033109, 2.016541, 5.413563], [6.466428, 4.511218, 5.87127], [3.526733, 0.848753, 7.649641], [4.970235, 2.96845, 23.322568], [3.504769, 1.361344, 21.425286], [6.442815, 4.195857, 21.069722], [4.978316, 2.565114, 19.194056], [4.982408, 5.407319, 18.826818], [6.452133, 3.766686, 16.960336], [4.989553, 1.324188, 16.590862], [4.992073, 4.969675, 14.727159], [3.530384, 2.528234, 14.35638], [4.996542, 0.884741, 12.495394], [5.003127, 3.734171, 12.117416], [3.535109, 2.089821, 10.2599], [6.485818, 4.932139, 9.886503], [5.008814, 3.298122, 8.043871], [0.564347, 5.440038, 23.659511], [0.561026, 1.727775, 25.577689], [-0.90975, 4.240443, 25.875699], [6.435919, 2.975348, 27.977096], [0.558644, 5.766301, 27.969833], [-0.88963, 4.266992, 30.127578], [6.441096, 1.755851, 30.392479], [0.607013, 4.490409, 1.069879], [7.964681, 1.98565, 1.403513], [6.452838, 0.362756, 3.431975], [0.610298, 3.1887, 3.396551], [7.963681, 2.019468, 5.383091], [0.591156, 4.507626, 5.740839], [6.496056, 0.867382, 7.683066], [7.908562, 2.968018, 23.31756], [6.439006, 1.361498, 21.424842], [0.574514, 4.19556, 21.071806], [7.913004, 2.564475, 19.196184], [-0.887684, 5.406758, 18.826895], [0.582424, 3.767471, 16.964023], [7.924537, 1.323486, 16.592411], [-0.878899, 4.970251, 14.73127], [6.46518, 2.526807, 14.353881], [7.93964, 0.883783, 12.495928], [-0.86158, 3.728771, 12.127809], [6.48143, 2.089865, 10.273778], [0.607738, 4.93312, 9.896301], [-0.838898, 3.313283, 8.004862]]}, "relaxed_by_dft_angstrom": {"symbols": ["Ti", "Ti", "Ti", "Ti", "Ti", "Ti", "Ti", "Ti", "Ti", "Ti", "Ti", "Ti", "Ti", "Ti", "Ti", "Ti", "Ti", "Ti", "Ti", "Ti", "Ti", "Ti", "Ti", "Ti", "Ti", "Ti", "Ti", "Ti", "Ti", "Ti", "Ti", "Ti", "Ti", "Ti", "Ti", "Ti", "Ti", "Ti", "Ti", "Ti", "Ti", "Ti", "Ti", "Ti", "Ti", "Ti", "Ti", "Ti", "Ti", "Ti", "Ti", "Ti", "Ti", "Ti", "Ti", "Ti", "Ti", "Ti", "Ti", "Ti", "Ti", "Ti", "Ti", "Ti", "Ti", "Ti", "Si", "Ti", "Ti", "Ti", "Ti", "Ti", "Ti", "Ti", "Ti", "Ti", "Ti", "Ti", "Ti", "Ti", "Ti", "Ti", "Ti", "Ti"], "cell": [[8.8053, 0.0, 0.0], [-1.46755, 5.287906, 0.0], [-0.073378, 0.969449, 31.313173]], "positions": [[3.499944, 5.426279, 23.654865], [3.504533, 1.721852, 25.567223], [2.036897, 4.22729, 25.882026], [0.559969, 2.958271, 28.006877], [3.48538, 5.760767, 28.003375], [1.999715, 4.251197, 30.126421], [0.570608, 1.718583, 30.406985], [3.608845, 4.494482, 0.950102], [2.09186, 1.986986, 1.382079], [0.689429, 0.475282, 3.410944], [3.537089, 3.258082, 3.382374], [2.087099, 2.035502, 5.387595], [3.596355, 4.520801, 5.848079], [0.62944, 0.846638, 7.668956], [2.036231, 2.956443, 23.318649], [0.572296, 1.348637, 21.423867], [3.513423, 4.18546, 21.070218], [2.044456, 2.557575, 19.199248], [2.049496, 5.40048, 18.831673], [3.518205, 3.763346, 16.966744], [2.057313, 1.319616, 16.59633], [2.056859, 4.970305, 14.732085], [0.594591, 2.525175, 14.364952], [2.064683, 0.887655, 12.504431], [2.067211, 3.727247, 12.130143], [0.595175, 2.09226, 10.26018], [3.534178, 4.941172, 9.884486], [2.057812, 3.311574, 8.008321], [6.441676, 5.427155, 23.656846], [6.435612, 1.718189, 25.560836], [4.963735, 4.227501, 25.898554], [3.485563, 2.959534, 27.998239], [6.439603, 5.755382, 27.990425], [4.955687, 4.253059, 30.088302], [3.467424, 1.724274, 30.407487], [6.456854, 4.490765, 0.950385], [5.029986, 1.971322, 1.327308], [3.52886, 0.35913, 3.435742], [6.58146, 3.304599, 3.387702], [5.037221, 2.027095, 5.43945], [6.448289, 4.526132, 5.85866], [3.526434, 0.840026, 7.65174], [4.97368, 2.959617, 23.326994], [3.509449, 1.350628, 21.429323], [6.444652, 4.185254, 21.071048], [4.981159, 2.556735, 19.196138], [4.986488, 5.399942, 18.831004], [6.451955, 3.762545, 16.9622], [4.991433, 1.319496, 16.59464], [4.992997, 4.967868, 14.729719], [3.53025, 2.52715, 14.363605], [4.989743, 0.887346, 12.494926], [4.999805, 3.732947, 12.119918], [3.530634, 2.099893, 10.250613], [6.480797, 4.928439, 9.891081], [4.998801, 3.309308, 8.039358], [0.565415, 5.427739, 23.66275], [0.56337, 1.723056, 25.571604], [-0.910761, 4.228643, 25.877853], [6.439999, 2.955317, 27.984839], [0.557043, 5.750768, 27.967439], [-0.884279, 4.251253, 30.135644], [6.428997, 1.749396, 30.377547], [0.604057, 4.530822, 1.10912], [7.977487, 1.972574, 1.374386], [6.465066, 0.427926, 3.413873], [0.618349, 3.217777, 3.393155], [7.970918, 2.024005, 5.400562], [0.576373, 4.542504, 5.699354], [6.483738, 0.870711, 7.698203], [7.911589, 2.956241, 23.316753], [6.440231, 1.350863, 21.42929], [0.577651, 4.185802, 21.073277], [7.915419, 2.55715, 19.199119], [-0.885107, 5.399335, 18.827482], [0.585736, 3.762722, 16.966428], [7.925082, 1.320674, 16.595004], [-0.878977, 4.966915, 14.736346], [6.463723, 2.523599, 14.355605], [7.938824, 0.886233, 12.4971], [-0.864278, 3.730998, 12.133126], [6.481296, 2.093416, 10.278192], [0.607318, 4.935447, 9.908331], [-0.839123, 3.321677, 8.004113]]}}, {"cell": "(10-11) twin boundary with one Si", "site": "in place of one Ti, 0.0 Å from site 8, with like sites only 2.87 Å apart, 12 neighbours at 2.77–2.89 Å and the next at 4.16", "energy_from_the_grain_eV": -0.158, "k_mesh": [4, 6, 1], "energy_eV": -208502.5363189648, "stress_GPa": [[2.2863, -0.0545, -0.0709], [-0.0545, 0.43, 0.3484], [-0.0709, 0.3484, 0.1127]], "total_site_moment_bohr_magnetons": 0.0, "start_made_by": "relaxation in the learned potential PET-MAD", "start_angstrom": {"symbols": ["Ti", "Ti", "Ti", "Ti", "Ti", "Ti", "Ti", "Ti", "Ti", "Ti", "Ti", "Ti", "Ti", "Ti", "Ti", "Ti", "Ti", "Ti", "Ti", "Ti", "Ti", "Ti", "Ti", "Ti", "Ti", "Ti", "Ti", "Ti", "Ti", "Ti", "Ti", "Ti", "Ti", "Ti", "Ti", "Ti", "Ti", "Ti", "Ti", "Ti", "Ti", "Ti", "Ti", "Ti", "Ti", "Ti", "Ti", "Ti", "Ti", "Ti", "Si", "Ti", "Ti", "Ti", "Ti", "Ti", "Ti", "Ti", "Ti", "Ti", "Ti", "Ti", "Ti", "Ti", "Ti", "Ti", "Ti", "Ti", "Ti", "Ti", "Ti", "Ti", "Ti", "Ti", "Ti", "Ti", "Ti", "Ti", "Ti", "Ti", "Ti", "Ti", "Ti", "Ti"], "cell": [[8.8053, 0.0, 0.0], [-1.46755, 5.287906, 0.0], [-0.073378, 0.969449, 31.313173]], "positions": [[3.499238, 5.424642, 23.607838], [3.502374, 1.714284, 25.525647], [2.030062, 4.223329, 25.83579], [0.55493, 2.96752, 27.953106], [3.497283, 5.759569, 27.926074], [2.023155, 4.269502, 30.077814], [0.554755, 1.738383, 30.358856], [3.559797, 4.53435, 0.99822], [2.093412, 2.002244, 1.280614], [0.619794, 0.515256, 3.428261], [3.55062, 3.305604, 3.399456], [2.075176, 2.046416, 5.523356], [3.552445, 4.555872, 5.834066], [0.619406, 0.842811, 7.775286], [2.045014, 2.952118, 23.274796], [0.585381, 1.342093, 21.397053], [3.511817, 4.180298, 21.020136], [2.063872, 2.558333, 19.130426], [2.069045, 5.403929, 18.749538], [3.489927, 3.717879, 16.860475], [2.061856, 1.306538, 16.489215], [2.168417, 4.959719, 14.700253], [0.677253, 2.500724, 14.423018], [2.113523, 0.856404, 12.638485], [2.140253, 3.689954, 12.232913], [0.605841, 2.083555, 10.370265], [3.534276, 4.919038, 9.99269], [2.063356, 3.321202, 8.075868], [6.434051, 5.420603, 23.608021], [6.436648, 1.717698, 25.516192], [4.962382, 4.225464, 25.83193], [3.491366, 2.970108, 27.956192], [6.431126, 5.759226, 27.923486], [4.960385, 4.268442, 30.079895], [3.489197, 1.738859, 30.358648], [6.494921, 4.534629, 1.004348], [5.025475, 2.003733, 1.284996], [3.5552, 0.51227, 3.439791], [6.491411, 3.306148, 3.410862], [5.024808, 2.047831, 5.519764], [6.485455, 4.559088, 5.847063], [3.539026, 0.84256, 7.724257], [4.970766, 2.953855, 23.266247], [3.503118, 1.341767, 21.36601], [6.444631, 4.186438, 21.009003], [4.971623, 2.53973, 19.147181], [4.960183, 5.386131, 18.761485], [6.505101, 3.746854, 17.009152], [4.996771, 1.312851, 16.505394], [4.990911, 4.810993, 14.797203], [3.520436, 2.486822, 14.386672], [4.920166, 0.956485, 12.538298], [4.922991, 3.733052, 12.22045], [3.539708, 2.088326, 10.250847], [6.469094, 4.916199, 10.00335], [5.010864, 3.326466, 8.07377], [0.573105, 5.421469, 23.609608], [0.564764, 1.716552, 25.514033], [-0.906031, 4.224185, 25.832583], [6.424713, 2.96911, 27.95273], [0.561898, 5.759283, 27.922572], [-0.911648, 4.269115, 30.075597], [6.426108, 1.738141, 30.357346], [0.627646, 4.533432, 0.999796], [7.959966, 2.004491, 1.27722], [6.496048, 0.51414, 3.434233], [0.613235, 3.303299, 3.4041], [7.957055, 2.045573, 5.53974], [0.604363, 4.558439, 5.828247], [6.477053, 0.853287, 7.763773], [7.907443, 2.95643, 23.262466], [6.438144, 1.339849, 21.379107], [0.586657, 4.180235, 21.01711], [7.91713, 2.529238, 19.189953], [-0.864027, 5.408843, 18.808831], [0.57506, 3.755163, 16.995282], [7.945168, 1.301188, 16.547797], [-0.921729, 4.871578, 14.762813], [6.406385, 2.41813, 14.413028], [7.950072, 0.845519, 12.587814], [-0.882018, 3.689279, 12.222736], [6.462217, 2.084553, 10.363619], [0.609206, 4.91493, 10.0207], [-0.853591, 3.314211, 8.105108]]}, "relaxed_by_dft_angstrom": {"symbols": ["Ti", "Ti", "Ti", "Ti", "Ti", "Ti", "Ti", "Ti", "Ti", "Ti", "Ti", "Ti", "Ti", "Ti", "Ti", "Ti", "Ti", "Ti", "Ti", "Ti", "Ti", "Ti", "Ti", "Ti", "Ti", "Ti", "Ti", "Ti", "Ti", "Ti", "Ti", "Ti", "Ti", "Ti", "Ti", "Ti", "Ti", "Ti", "Ti", "Ti", "Ti", "Ti", "Ti", "Ti", "Ti", "Ti", "Ti", "Ti", "Ti", "Ti", "Si", "Ti", "Ti", "Ti", "Ti", "Ti", "Ti", "Ti", "Ti", "Ti", "Ti", "Ti", "Ti", "Ti", "Ti", "Ti", "Ti", "Ti", "Ti", "Ti", "Ti", "Ti", "Ti", "Ti", "Ti", "Ti", "Ti", "Ti", "Ti", "Ti", "Ti", "Ti", "Ti", "Ti"], "cell": [[8.8053, 0.0, 0.0], [-1.46755, 5.287906, 0.0], [-0.073378, 0.969449, 31.313173]], "positions": [[3.513361, 5.411962, 23.625338], [3.500507, 1.705382, 25.522633], [2.02888, 4.212394, 25.850405], [0.558955, 2.958039, 27.956023], [3.498817, 5.749231, 27.922364], [2.025712, 4.267279, 30.075432], [0.551949, 1.73716, 30.355343], [3.559138, 4.53982, 0.998007], [2.092145, 2.008333, 1.273397], [0.623305, 0.529157, 3.431281], [3.552328, 3.319376, 3.394908], [2.082127, 2.07179, 5.520906], [3.56831, 4.574167, 5.831297], [0.628371, 0.850143, 7.756055], [2.043013, 2.947976, 23.291943], [0.593925, 1.326264, 21.41899], [3.502123, 4.180306, 21.039733], [2.082336, 2.530882, 19.126523], [2.067477, 5.387741, 18.80767], [3.399275, 3.723285, 16.873988], [2.059734, 1.234839, 16.474484], [2.246411, 4.975197, 14.662279], [0.668748, 2.593187, 14.450436], [2.073416, 0.796927, 12.709159], [2.138566, 3.625635, 12.20237], [0.585245, 2.112243, 10.317218], [3.548327, 4.941013, 9.943366], [2.059453, 3.331766, 8.089431], [6.424555, 5.410944, 23.624105], [6.437166, 1.709933, 25.53177], [4.963852, 4.213387, 25.837177], [3.499605, 2.957896, 27.958413], [6.429744, 5.750899, 27.920785], [4.96147, 4.267662, 30.082029], [3.490465, 1.737557, 30.356299], [6.499589, 4.537591, 1.00254], [5.023353, 2.009696, 1.283671], [3.549174, 0.526618, 3.440559], [6.496744, 3.320835, 3.405532], [5.025338, 2.058035, 5.500568], [6.483136, 4.568303, 5.850609], [3.542799, 0.847727, 7.714713], [4.978576, 2.937755, 23.27051], [3.485906, 1.330575, 21.400873], [6.446583, 4.18053, 21.030083], [4.982714, 2.519115, 19.190377], [4.969036, 5.348752, 18.733872], [6.545795, 3.718693, 16.969042], [4.971463, 1.357073, 16.548153], [4.988836, 4.767184, 14.894337], [3.520567, 2.479067, 14.379209], [4.839856, 0.972168, 12.46305], [4.948016, 3.818052, 12.253726], [3.59675, 2.141439, 10.233899], [6.474491, 4.902635, 9.957464], [5.003966, 3.346316, 8.033395], [0.571725, 5.407925, 23.609217], [0.568822, 1.704332, 25.516392], [-0.899208, 4.211878, 25.840113], [6.430189, 2.960813, 27.962968], [0.559188, 5.751898, 27.925642], [-0.910284, 4.268183, 30.077951], [6.424955, 1.736752, 30.360024], [0.627739, 4.540209, 0.995554], [7.962216, 2.007964, 1.273301], [6.495712, 0.526483, 3.419761], [0.617943, 3.31301, 3.392265], [7.957855, 2.059903, 5.528097], [0.607122, 4.57755, 5.806643], [6.487864, 0.887435, 7.763423], [7.901626, 2.946057, 23.268365], [6.443872, 1.324825, 21.365627], [0.587745, 4.156585, 21.009304], [7.87911, 2.525333, 19.193332], [-0.893954, 5.41182, 18.830777], [0.572604, 3.707283, 17.064801], [7.946974, 1.286659, 16.573511], [-1.004885, 4.889136, 14.728499], [6.397746, 2.334064, 14.363437], [8.010466, 0.886599, 12.549815], [-0.884797, 3.700199, 12.185505], [6.450884, 2.085314, 10.384055], [0.634768, 4.980389, 10.033758], [-0.821008, 3.337326, 8.098087]]}}, {"cell": "(10-11) twin boundary with one Si", "site": "in place of one Ti, 0.0 Å from site 7, with like sites only 2.94 Å apart, 12 neighbours at 2.77–2.87 Å and the next at 4.17", "energy_from_the_grain_eV": -0.151, "k_mesh": [4, 6, 1], "energy_eV": -208502.52530396584, "stress_GPa": [[2.1762, -0.0526, -0.1006], [-0.0526, 0.4343, 0.3079], [-0.1006, 0.3079, 0.1961]], "total_site_moment_bohr_magnetons": 0.0, "start_made_by": "relaxation in the learned potential PET-MAD", "start_angstrom": {"symbols": ["Ti", "Ti", "Ti", "Ti", "Ti", "Ti", "Ti", "Ti", "Ti", "Ti", "Ti", "Ti", "Ti", "Ti", "Ti", "Ti", "Ti", "Ti", "Ti", "Ti", "Ti", "Ti", "Ti", "Ti", "Ti", "Ti", "Ti", "Ti", "Ti", "Ti", "Ti", "Ti", "Ti", "Ti", "Ti", "Ti", "Ti", "Ti", "Ti", "Ti", "Ti", "Ti", "Ti", "Ti", "Ti", "Ti", "Ti", "Ti", "Ti", "Ti", "Ti", "Ti", "Ti", "Ti", "Ti", "Ti", "Si", "Ti", "Ti", "Ti", "Ti", "Ti", "Ti", "Ti", "Ti", "Ti", "Ti", "Ti", "Ti", "Ti", "Ti", "Ti", "Ti", "Ti", "Ti", "Ti", "Ti", "Ti", "Ti", "Ti", "Ti", "Ti", "Ti", "Ti"], "cell": [[8.8053, 0.0, 0.0], [-1.46755, 5.287906, 0.0], [-0.073378, 0.969449, 31.313173]], "positions": [[3.414865, 5.400376, 23.597999], [3.472416, 1.771317, 25.359254], [1.963038, 4.253874, 25.810127], [0.555758, 2.978034, 27.920893], [3.497501, 5.750896, 27.861858], [2.045815, 4.248105, 30.035224], [0.538808, 1.73073, 30.336595], [3.561963, 4.520121, 0.963172], [2.099942, 1.987563, 1.250464], [0.627696, 0.497605, 3.396273], [3.562189, 3.288177, 3.366159], [2.091118, 2.032079, 5.487095], [3.557071, 4.539887, 5.802067], [0.619127, 0.833097, 7.717186], [1.885151, 2.942585, 23.364413], [0.569282, 1.312797, 21.528344], [3.519438, 4.176029, 21.028771], [2.021054, 2.527533, 19.282042], [2.030362, 5.376118, 18.912803], [3.506075, 3.74385, 17.028964], [2.067568, 1.300952, 16.663265], [2.055545, 4.947898, 14.779054], [0.601633, 2.502329, 14.417717], [2.067907, 0.865485, 12.545815], [2.073608, 3.707045, 12.179179], [0.608261, 2.077137, 10.302678], [3.548577, 4.912178, 9.952876], [2.083237, 3.303016, 8.051969], [6.496887, 5.537233, 23.620755], [6.398701, 1.737432, 25.475394], [4.981924, 4.243981, 25.804701], [3.484647, 2.947929, 27.87156], [6.455563, 5.761488, 27.837127], [4.964647, 4.257285, 30.012666], [3.509577, 1.727098, 30.308762], [6.500025, 4.520029, 0.973964], [5.031635, 1.990589, 1.228576], [3.568412, 0.497662, 3.397709], [6.488533, 3.28838, 3.373954], [5.027617, 2.029836, 5.494023], [6.490311, 4.540839, 5.804903], [3.554258, 0.833052, 7.717215], [5.043538, 3.02731, 23.291561], [3.483337, 1.34705, 21.569438], [6.379301, 4.185864, 21.027998], [4.956978, 2.51661, 19.223326], [4.99239, 5.402808, 18.836486], [6.457793, 3.735425, 17.034551], [4.979375, 1.301683, 16.629935], [4.998524, 4.944723, 14.797454], [3.528892, 2.505138, 14.41716], [5.004261, 0.865481, 12.555033], [5.008466, 3.708024, 12.185436], [3.54487, 2.076922, 10.304844], [6.48411, 4.911005, 9.952599], [5.017968, 3.303411, 8.055247], [0.563044, 5.435785, 23.6714], [0.655313, 1.642461, 25.542213], [-0.840534, 4.176208, 25.774108], [6.434582, 2.969074, 27.910872], [0.5414, 5.750188, 27.9587], [-0.934332, 4.259976, 30.056352], [6.430931, 1.725008, 30.322814], [0.633403, 4.516461, 0.941724], [7.963922, 1.988645, 1.252994], [6.494962, 0.498339, 3.396786], [0.624481, 3.293184, 3.364574], [7.962066, 2.030953, 5.487408], [0.620518, 4.541053, 5.801279], [6.489746, 0.832877, 7.719691], [7.890019, 3.121693, 23.201201], [6.407508, 1.34427, 21.471819], [0.628464, 4.204291, 21.190132], [7.940085, 2.548239, 19.285981], [-0.872812, 5.3931, 18.881523], [0.587327, 3.741835, 17.023398], [7.935908, 1.304972, 16.652777], [-0.873009, 4.947296, 14.792034], [6.473271, 2.505225, 14.417096], [7.939926, 0.863212, 12.553047], [-0.859144, 3.706576, 12.185058], [6.479714, 2.076874, 10.307728], [0.612205, 4.911434, 9.948997], [-0.852031, 3.30353, 8.051623]]}, "relaxed_by_dft_angstrom": {"symbols": ["Ti", "Ti", "Ti", "Ti", "Ti", "Ti", "Ti", "Ti", "Ti", "Ti", "Ti", "Ti", "Ti", "Ti", "Ti", "Ti", "Ti", "Ti", "Ti", "Ti", "Ti", "Ti", "Ti", "Ti", "Ti", "Ti", "Ti", "Ti", "Ti", "Ti", "Ti", "Ti", "Ti", "Ti", "Ti", "Ti", "Ti", "Ti", "Ti", "Ti", "Ti", "Ti", "Ti", "Ti", "Ti", "Ti", "Ti", "Ti", "Ti", "Ti", "Ti", "Ti", "Ti", "Ti", "Ti", "Ti", "Si", "Ti", "Ti", "Ti", "Ti", "Ti", "Ti", "Ti", "Ti", "Ti", "Ti", "Ti", "Ti", "Ti", "Ti", "Ti", "Ti", "Ti", "Ti", "Ti", "Ti", "Ti", "Ti", "Ti", "Ti", "Ti", "Ti", "Ti"], "cell": [[8.8053, 0.0, 0.0], [-1.46755, 5.287906, 0.0], [-0.073378, 0.969449, 31.313173]], "positions": [[3.42484, 5.339002, 23.574258], [3.483199, 1.776403, 25.367859], [1.972977, 4.283454, 25.817561], [0.56277, 2.965308, 27.944874], [3.489137, 5.741324, 27.90522], [2.040297, 4.246284, 30.051522], [0.53845, 1.729722, 30.345029], [3.555981, 4.525566, 0.970658], [2.094693, 1.990506, 1.256367], [0.622856, 0.506128, 3.404357], [3.560736, 3.297718, 3.370843], [2.087102, 2.04131, 5.49049], [3.553239, 4.548179, 5.805726], [0.617218, 0.842624, 7.715564], [1.854211, 2.923715, 23.38939], [0.590154, 1.273005, 21.484109], [3.517268, 4.203654, 20.968747], [2.02504, 2.528675, 19.223316], [2.013952, 5.383169, 18.906071], [3.508766, 3.753967, 17.031701], [2.08144, 1.298139, 16.625114], [2.055654, 4.941428, 14.762128], [0.587292, 2.503475, 14.397728], [2.067204, 0.869158, 12.542497], [2.073412, 3.712384, 12.165633], [0.602066, 2.084192, 10.301598], [3.547212, 4.919818, 9.950018], [2.079998, 3.311803, 8.055861], [6.508091, 5.570279, 23.656467], [6.376885, 1.699078, 25.504386], [4.987398, 4.224817, 25.844451], [3.475302, 2.932757, 27.887278], [6.461053, 5.744303, 27.848791], [4.963723, 4.256704, 30.019005], [3.498204, 1.726646, 30.314657], [6.498482, 4.524099, 0.984198], [5.024718, 1.998347, 1.236183], [3.56153, 0.507625, 3.40873], [6.487215, 3.300642, 3.379799], [5.025201, 2.040841, 5.495894], [6.485757, 4.550746, 5.810925], [3.551642, 0.841088, 7.714107], [5.080097, 3.007039, 23.321857], [3.494331, 1.393757, 21.558912], [6.353158, 4.188546, 21.069104], [4.987392, 2.501419, 19.201007], [5.026108, 5.387959, 18.836526], [6.456765, 3.727204, 17.010661], [4.972678, 1.302269, 16.60665], [5.003135, 4.94269, 14.785865], [3.527803, 2.507448, 14.414927], [4.998447, 0.871187, 12.550761], [5.000419, 3.712724, 12.175735], [3.540609, 2.081497, 10.300063], [6.481253, 4.918945, 9.941627], [5.011928, 3.312373, 8.055738], [0.568558, 5.426254, 23.661301], [0.687033, 1.620528, 25.601107], [-0.852228, 4.128886, 25.763463], [6.441589, 2.951996, 27.939799], [0.52861, 5.733518, 27.973883], [-0.933338, 4.261004, 30.075913], [6.432161, 1.722838, 30.342095], [0.631447, 4.521057, 0.960141], [7.961501, 1.995305, 1.265148], [6.486693, 0.509318, 3.402988], [0.625245, 3.301238, 3.371837], [7.95715, 2.041944, 5.486746], [0.616291, 4.548086, 5.807334], [6.483592, 0.842304, 7.718364], [7.905005, 3.124813, 23.155991], [6.411943, 1.340553, 21.455942], [0.691025, 4.182667, 21.166005], [7.929328, 2.567386, 19.299573], [-0.886664, 5.393988, 18.842222], [0.594403, 3.728116, 17.00015], [7.928635, 1.301848, 16.661131], [-0.879493, 4.951707, 14.783396], [6.480941, 2.50429, 14.400205], [7.936015, 0.864813, 12.535989], [-0.862149, 3.711583, 12.17794], [6.475295, 2.084349, 10.305273], [0.605781, 4.919619, 9.944532], [-0.856377, 3.310711, 8.050949]]}}, {"cell": "clean Σ7(0001) twist boundary", "k_mesh": [5, 5, 1], "energy_eV": -210364.32520815844, "stress_GPa": [[0.4088, 0.0046, 0.0438], [0.0046, 0.4026, -0.0083], [0.0438, -0.0083, -0.0734]], "total_site_moment_bohr_magnetons": 0.0, "start_made_by": "relaxation in the learned potential PET-MAD", "start_angstrom": {"symbols": ["Ti", "Ti", "Ti", "Ti", "Ti", "Ti", "Ti", "Ti", "Ti", "Ti", "Ti", "Ti", "Ti", "Ti", "Ti", "Ti", "Ti", "Ti", "Ti", "Ti", "Ti", "Ti", "Ti", "Ti", "Ti", "Ti", "Ti", "Ti", "Ti", "Ti", "Ti", "Ti", "Ti", "Ti", "Ti", "Ti", "Ti", "Ti", "Ti", "Ti", "Ti", "Ti", "Ti", "Ti", "Ti", "Ti", "Ti", "Ti", "Ti", "Ti", "Ti", "Ti", "Ti", "Ti", "Ti", "Ti", "Ti", "Ti", "Ti", "Ti", "Ti", "Ti", "Ti", "Ti", "Ti", "Ti", "Ti", "Ti", "Ti", "Ti", "Ti", "Ti", "Ti", "Ti", "Ti", "Ti", "Ti", "Ti", "Ti", "Ti", "Ti", "Ti", "Ti", "Ti"], "cell": [[7.33775, 2.541871, 0.0], [1.46755, 7.625613, 0.0], [-0.807153, 4.109358, 27.962689]], "positions": [[0.026623, 4.550749, 22.176398], [5.825414, 6.242931, 24.492771], [1.443164, 7.153359, 22.154396], [-0.039264, 6.23098, 24.472934], [2.839313, 9.519885, 22.172895], [1.373653, 8.772107, 24.494245], [2.772875, 4.527202, 22.146873], [2.87773, 11.276286, 24.491378], [4.385766, 6.988224, 22.151148], [2.867953, 6.221687, 24.470263], [5.801226, 9.612466, 22.259482], [4.328165, 8.735731, 24.47146], [7.204472, 12.22364, 22.175711], [5.783534, 11.327519, 24.471704], [-0.05712, 4.52746, 26.816563], [8.087363, 9.731562, 1.180415], [1.414667, 7.071048, 26.822029], [0.752149, 2.10999, 1.174958], [2.874695, 9.606024, 26.821847], [2.220345, 4.650887, 1.187647], [4.339095, 12.153985, 26.8162], [3.68633, 7.198532, 1.180938], [4.343913, 7.060491, 26.81604], [3.691148, 2.105037, 1.180778], [5.809898, 9.608135, 26.809331], [5.155548, 4.652999, 1.175131], [7.278094, 12.149033, 26.82202], [6.615577, 7.187975, 1.174949], [2.20483, 8.016091, 3.504207], [8.003621, 9.708273, 5.82058], [2.246709, 2.931503, 3.525274], [0.825771, 2.035382, 5.821267], [3.702078, 5.523291, 3.525518], [2.229017, 4.646557, 5.737496], [5.16229, 8.037336, 3.526715], [3.644477, 7.270799, 5.84583], [5.152513, 2.982736, 3.5056], [5.257368, 9.73182, 5.850105], [6.65659, 5.486916, 3.502733], [5.19093, 4.739137, 5.824083], [8.069507, 8.028043, 3.524044], [6.587079, 7.105664, 5.842582], [1.187914, 5.883676, 19.805427], [6.852117, 8.249996, 17.506863], [4.00826, 4.930708, 19.802612], [2.271343, 4.645324, 17.484077], [0.864103, 8.848567, 19.831449], [6.462654, 11.196822, 17.506618], [3.422934, 7.851151, 19.801925], [1.804136, 7.528878, 17.486944], [6.150036, 6.64869, 19.827175], [4.536603, 6.490963, 17.485551], [3.073543, 10.793614, 19.823926], [-0.062819, 2.831692, 17.508059], [5.809677, 9.610839, 19.71884], [4.107738, 9.386911, 17.505388], [1.18703, 5.976793, 15.156475], [6.843214, 8.282229, 12.840503], [3.912207, 4.888755, 15.156302], [2.230226, 4.648986, 12.827987], [8.110665, 11.428146, 15.162122], [6.428339, 11.178031, 12.840684], [3.492051, 7.798444, 15.161759], [1.814521, 7.558761, 12.834696], [6.215722, 6.700261, 15.162282], [4.538192, 6.460579, 12.835219], [1.601905, 3.080992, 15.156294], [-0.080422, 2.830876, 12.834856], [5.800017, 9.610037, 15.168991], [4.118037, 9.370268, 12.840676], [1.178126, 6.009026, 10.490115], [6.842329, 8.375347, 8.191551], [3.922505, 4.872112, 10.49159], [2.220566, 4.648183, 8.278138], [8.093062, 11.42733, 10.488919], [4.9567, 3.465408, 8.173052], [3.493641, 7.768059, 10.511427], [1.880207, 7.610332, 8.169803], [6.226108, 6.730145, 10.510034], [4.607309, 6.407872, 8.195053], [1.567589, 3.0622, 10.49036], [7.16614, 5.410455, 8.165529], [5.7589, 9.613698, 10.512901], [4.021983, 9.328314, 8.194366]]}, "relaxed_by_dft_angstrom": {"symbols": ["Ti", "Ti", "Ti", "Ti", "Ti", "Ti", "Ti", "Ti", "Ti", "Ti", "Ti", "Ti", "Ti", "Ti", "Ti", "Ti", "Ti", "Ti", "Ti", "Ti", "Ti", "Ti", "Ti", "Ti", "Ti", "Ti", "Ti", "Ti", "Ti", "Ti", "Ti", "Ti", "Ti", "Ti", "Ti", "Ti", "Ti", "Ti", "Ti", "Ti", "Ti", "Ti", "Ti", "Ti", "Ti", "Ti", "Ti", "Ti", "Ti", "Ti", "Ti", "Ti", "Ti", "Ti", "Ti", "Ti", "Ti", "Ti", "Ti", "Ti", "Ti", "Ti", "Ti", "Ti", "Ti", "Ti", "Ti", "Ti", "Ti", "Ti", "Ti", "Ti", "Ti", "Ti", "Ti", "Ti", "Ti", "Ti", "Ti", "Ti", "Ti", "Ti", "Ti", "Ti"], "cell": [[7.33775, 2.541871, 0.0], [1.46755, 7.625613, 0.0], [-0.807153, 4.109358, 27.962689]], "positions": [[0.007538, 4.531087, 22.194856], [5.830472, 6.239214, 24.503041], [1.451933, 7.139139, 22.212168], [-0.025719, 6.205534, 24.46635], [2.840224, 9.545436, 22.193443], [1.378052, 8.770845, 24.504069], [2.784829, 4.533236, 22.210653], [2.882158, 11.272352, 24.502992], [4.376082, 6.989799, 22.211891], [2.869798, 6.218972, 24.490351], [5.806058, 9.609981, 22.290383], [4.308313, 8.737464, 24.465899], [7.233891, 12.211301, 22.194242], [5.804477, 11.345759, 24.466899], [-0.050602, 4.526741, 26.825124], [8.080845, 9.732282, 1.171854], [1.408092, 7.073894, 26.839852], [0.749481, 2.105907, 1.159146], [2.868053, 9.599207, 26.83786], [2.221505, 4.652288, 1.194995], [4.342495, 12.149384, 26.834923], [3.684075, 7.195319, 1.170644], [4.346168, 7.063703, 26.826334], [3.687748, 2.109639, 1.162055], [5.808738, 9.606734, 26.801983], [5.16219, 4.659815, 1.159118], [7.280762, 12.153115, 26.837832], [6.622151, 7.185128, 1.157126], [2.199771, 8.019809, 3.493937], [8.022705, 9.727936, 5.802122], [2.225766, 2.913264, 3.530079], [0.796352, 2.047722, 5.802736], [3.72193, 5.521559, 3.531079], [2.224185, 4.649041, 5.706595], [5.160445, 8.040051, 3.506627], [3.654161, 7.269223, 5.785087], [5.148085, 2.986671, 3.493986], [5.245414, 9.725786, 5.786325], [6.652191, 5.488178, 3.492909], [5.190019, 4.713587, 5.803535], [8.055962, 8.053489, 3.530628], [6.578311, 7.119883, 5.78481], [1.196551, 5.907739, 19.784879], [6.871194, 8.244237, 17.512423], [3.976363, 4.930169, 19.78408], [2.26679, 4.645786, 17.474254], [0.855242, 8.858607, 19.767669], [6.449977, 11.221532, 17.511423], [3.433357, 7.825809, 19.783466], [1.798564, 7.526868, 17.47533], [6.159613, 6.646559, 19.766432], [4.530526, 6.489388, 17.475281], [3.060123, 10.783664, 19.766154], [-0.06554, 2.829856, 17.487971], [5.804268, 9.610326, 19.68794], [4.085717, 9.368309, 17.511972], [1.190667, 5.967999, 15.140462], [6.839576, 8.291023, 12.856516], [3.911244, 4.893536, 15.140491], [2.229669, 4.650717, 12.820639], [8.1058, 11.425136, 15.143399], [6.421177, 11.177827, 12.858508], [3.485732, 7.800195, 15.153199], [1.815423, 7.554941, 12.844989], [6.21482, 6.704081, 15.151989], [4.544511, 6.458828, 12.843779], [1.609066, 3.081195, 15.13847], [-0.075557, 2.833887, 12.853579], [5.800575, 9.608305, 15.176339], [4.118999, 9.365486, 12.856487], [1.159049, 6.014785, 10.484555], [6.833692, 8.351283, 8.212099], [3.944527, 4.890713, 10.485006], [2.225975, 4.648697, 8.309038], [8.095783, 11.429166, 10.509007], [4.970121, 3.475358, 8.230824], [3.499718, 7.769634, 10.521697], [1.87063, 7.612464, 8.230546], [6.23168, 6.732154, 10.521648], [4.596886, 6.433213, 8.213512], [1.580266, 3.03749, 10.485555], [7.175001, 5.400415, 8.229309], [5.763454, 9.613237, 10.522724], [4.05388, 9.328853, 8.212898]]}}, {"cell": "Σ7(0001) twist boundary with one Si", "site": "in place of one Ti, 0.1 Å from site 6, with like sites only 2.92 Å apart, 12 neighbours at 2.71–2.93 Å and the next at 4.14", "energy_from_the_grain_eV": -0.152, "k_mesh": [5, 5, 1], "energy_eV": -208500.7120678684, "stress_GPa": [[0.8823, 0.0093, -0.0437], [0.0093, 1.0826, 0.1634], [-0.0437, 0.1634, 0.5331]], "total_site_moment_bohr_magnetons": 0.0, "start_made_by": "relaxation in the learned potential PET-MAD", "start_angstrom": {"symbols": ["Ti", "Ti", "Ti", "Ti", "Ti", "Ti", "Ti", "Si", "Ti", "Ti", "Ti", "Ti", "Ti", "Ti", "Ti", "Ti", "Ti", "Ti", "Ti", "Ti", "Ti", "Ti", "Ti", "Ti", "Ti", "Ti", "Ti", "Ti", "Ti", "Ti", "Ti", "Ti", "Ti", "Ti", "Ti", "Ti", "Ti", "Ti", "Ti", "Ti", "Ti", "Ti", "Ti", "Ti", "Ti", "Ti", "Ti", "Ti", "Ti", "Ti", "Ti", "Ti", "Ti", "Ti", "Ti", "Ti", "Ti", "Ti", "Ti", "Ti", "Ti", "Ti", "Ti", "Ti", "Ti", "Ti", "Ti", "Ti", "Ti", "Ti", "Ti", "Ti", "Ti", "Ti", "Ti", "Ti", "Ti", "Ti", "Ti", "Ti", "Ti", "Ti", "Ti", "Ti"], "cell": [[7.33775, 2.541871, 0.0], [1.46755, 7.625613, 0.0], [-0.807153, 4.109358, 27.962689]], "positions": [[0.067112, 4.342999, 22.246495], [5.912071, 6.120325, 24.497727], [1.563513, 7.138471, 22.203093], [0.109333, 6.102808, 24.474757], [2.971912, 9.551358, 22.317596], [1.417116, 8.771581, 24.506182], [2.798655, 4.41666, 22.341613], [2.921421, 11.229262, 24.514435], [4.421142, 6.922336, 22.216588], [2.888177, 6.163524, 24.507741], [5.9658, 9.44071, 22.280677], [4.403454, 8.724744, 24.489335], [7.190068, 12.096047, 22.2222], [5.804489, 11.198173, 24.48477], [0.042068, 4.415461, 26.74899], [8.117956, 9.709293, 1.139349], [1.47796, 7.080847, 26.844959], [0.809217, 2.045202, 1.144023], [2.931817, 9.604096, 26.760605], [2.258462, 4.623856, 1.173228], [4.321367, 12.067368, 26.76286], [3.719999, 7.142459, 1.117534], [4.394723, 7.003305, 26.789206], [3.746129, 2.04652, 1.136573], [5.915306, 9.485426, 26.823429], [5.177097, 4.598045, 1.133265], [7.2521, 12.076451, 26.850552], [6.638383, 7.124486, 1.138526], [2.229743, 7.979106, 3.470101], [8.047866, 9.685098, 5.775179], [2.259109, 2.873649, 3.512235], [0.810635, 2.02085, 5.798324], [3.755722, 5.483021, 3.513855], [2.25444, 4.609695, 5.691357], [5.185816, 8.002369, 3.486638], [3.673999, 7.239088, 5.759979], [5.174587, 2.94409, 3.483916], [5.270729, 9.689872, 5.799226], [6.680278, 5.441458, 3.473725], [5.221205, 4.68352, 5.79988], [8.087944, 8.010943, 3.505056], [6.611511, 7.098958, 5.759007], [1.108293, 5.955908, 19.806575], [6.812852, 8.342433, 17.525804], [3.899129, 5.037828, 19.845618], [2.209277, 4.706824, 17.522969], [0.816244, 8.949387, 19.775067], [6.398665, 11.317498, 17.537604], [3.401594, 7.89657, 19.842902], [1.74847, 7.597173, 17.507362], [6.116005, 6.780581, 19.745391], [4.469693, 6.559358, 17.486555], [2.992294, 10.846612, 19.892289], [-0.103224, 2.905871, 17.517418], [5.741884, 9.732638, 19.703953], [4.031799, 9.439541, 17.539311], [1.151551, 6.031532, 15.158506], [6.804613, 8.341378, 12.868343], [3.862858, 4.963258, 15.161904], [2.192736, 4.703072, 12.836597], [8.062303, 11.490263, 15.164489], [6.385503, 11.232072, 12.873533], [3.443287, 7.872119, 15.174387], [1.777199, 7.604651, 12.857058], [6.169829, 6.767516, 15.164525], [4.508281, 6.513716, 12.855759], [1.568252, 3.147835, 15.166908], [-0.110952, 2.884431, 12.868752], [5.754759, 9.678979, 15.190456], [4.080691, 9.418719, 12.869373], [1.128562, 6.059004, 10.485659], [6.805622, 8.370186, 8.198558], [3.913983, 4.931699, 10.490098], [2.200344, 4.687036, 8.30627], [8.072126, 11.468255, 10.514592], [4.943723, 3.501033, 8.25275], [3.469307, 7.809341, 10.523294], [1.854794, 7.648389, 8.213223], [6.204817, 6.769574, 10.524271], [4.582458, 6.457034, 8.215609], [1.555451, 3.085755, 10.494542], [7.165731, 5.421808, 8.224242], [5.737664, 9.648311, 10.534223], [4.033979, 9.365837, 8.223429]]}, "relaxed_by_dft_angstrom": {"symbols": ["Ti", "Ti", "Ti", "Ti", "Ti", "Ti", "Ti", "Si", "Ti", "Ti", "Ti", "Ti", "Ti", "Ti", "Ti", "Ti", "Ti", "Ti", "Ti", "Ti", "Ti", "Ti", "Ti", "Ti", "Ti", "Ti", "Ti", "Ti", "Ti", "Ti", "Ti", "Ti", "Ti", "Ti", "Ti", "Ti", "Ti", "Ti", "Ti", "Ti", "Ti", "Ti", "Ti", "Ti", "Ti", "Ti", "Ti", "Ti", "Ti", "Ti", "Ti", "Ti", "Ti", "Ti", "Ti", "Ti", "Ti", "Ti", "Ti", "Ti", "Ti", "Ti", "Ti", "Ti", "Ti", "Ti", "Ti", "Ti", "Ti", "Ti", "Ti", "Ti", "Ti", "Ti", "Ti", "Ti", "Ti", "Ti", "Ti", "Ti", "Ti", "Ti", "Ti", "Ti"], "cell": [[7.33775, 2.541871, 0.0], [1.46755, 7.625613, 0.0], [-0.807153, 4.109358, 27.962689]], "positions": [[0.075476, 4.364445, 22.21229], [5.912029, 6.156643, 24.497496], [1.543832, 7.118899, 22.228768], [0.098826, 6.098536, 24.479911], [2.926378, 9.552691, 22.278856], [1.41308, 8.771913, 24.505769], [2.781948, 4.4027, 22.289527], [2.910925, 11.227972, 24.509914], [4.411765, 6.916884, 22.193973], [2.907295, 6.145896, 24.504155], [5.932073, 9.461459, 22.293665], [4.368247, 8.730861, 24.487912], [7.178748, 12.113847, 22.215355], [5.787015, 11.208965, 24.48499], [0.05658, 4.43299, 26.766108], [8.125213, 9.70726, 1.138252], [1.468859, 7.071114, 26.854247], [0.803039, 2.044138, 1.146635], [2.902397, 9.61432, 26.783225], [2.260329, 4.617243, 1.170822], [4.319248, 12.041482, 26.773258], [3.721849, 7.142747, 1.146069], [4.392297, 7.008247, 26.791553], [3.742629, 2.039058, 1.132336], [5.90396, 9.493496, 26.820959], [5.173293, 4.601071, 1.131463], [7.256695, 12.082676, 26.842342], [6.641568, 7.129026, 1.135809], [2.227843, 7.978065, 3.475658], [8.052871, 9.679617, 5.780936], [2.262083, 2.870149, 3.517118], [0.814746, 2.017288, 5.802634], [3.757706, 5.476439, 3.519037], [2.256903, 4.60885, 5.69693], [5.192669, 8.009958, 3.495209], [3.683781, 7.238229, 5.76088], [5.176129, 2.94207, 3.491623], [5.274063, 9.689079, 5.795788], [6.677634, 5.441906, 3.476966], [5.221639, 4.677698, 5.802853], [8.094432, 8.011281, 3.506236], [6.617843, 7.095559, 5.7627], [1.125663, 5.961277, 19.818104], [6.821527, 8.333648, 17.529427], [3.919252, 5.034474, 19.85266], [2.217577, 4.705806, 17.526709], [0.823298, 8.940767, 19.786016], [6.406872, 11.313224, 17.53753], [3.408231, 7.892413, 19.809208], [1.752959, 7.59224, 17.509521], [6.114163, 6.754218, 19.753058], [4.477467, 6.554364, 17.477873], [3.010828, 10.847151, 19.865269], [-0.083381, 2.893635, 17.521802], [5.752356, 9.720462, 19.711702], [4.048218, 9.442311, 17.540216], [1.15881, 6.026558, 15.164336], [6.808092, 8.338684, 12.86842], [3.865933, 4.952912, 15.16254], [2.194876, 4.704893, 12.840933], [8.066566, 11.484451, 15.163829], [6.389205, 11.231808, 12.87303], [3.445913, 7.86861, 15.168247], [1.779445, 7.604039, 12.858541], [6.176186, 6.761069, 15.167499], [4.513005, 6.515141, 12.855662], [1.573858, 3.142625, 15.168418], [-0.107941, 2.885236, 12.868774], [5.761604, 9.673702, 15.189622], [4.083869, 9.420152, 12.87061], [1.128686, 6.059665, 10.488048], [6.802514, 8.379671, 8.19391], [3.911882, 4.934209, 10.490862], [2.197119, 4.693112, 8.305979], [8.076174, 11.471875, 10.50994], [4.944209, 3.515355, 8.25249], [3.466387, 7.813456, 10.520846], [1.847904, 7.656627, 8.217532], [6.201984, 6.772961, 10.521391], [4.572896, 6.467228, 8.215274], [1.554031, 3.090727, 10.497046], [7.162463, 5.432296, 8.223661], [5.738138, 9.651143, 10.534018], [4.0281, 9.377591, 8.224173]]}}, {"cell": "Σ7(0001) twist boundary with one Si", "site": "in place of one Ti, 0.2 Å from site 3, with like sites only 2.95 Å apart, 12 neighbours at 2.76–2.93 Å and the next at 4.15", "energy_from_the_grain_eV": -0.141, "k_mesh": [5, 5, 1], "energy_eV": -208500.70543469363, "stress_GPa": [[1.0656, 0.0542, 0.2088], [0.0542, 1.0153, -0.4284], [0.2088, -0.4284, 0.3799]], "total_site_moment_bohr_magnetons": 0.0, "start_made_by": "relaxation in the learned potential PET-MAD", "start_angstrom": {"symbols": ["Ti", "Ti", "Ti", "Ti", "Ti", "Ti", "Ti", "Ti", "Ti", "Ti", "Ti", "Ti", "Ti", "Ti", "Ti", "Ti", "Ti", "Ti", "Ti", "Ti", "Ti", "Ti", "Ti", "Ti", "Ti", "Ti", "Ti", "Ti", "Ti", "Ti", "Ti", "Si", "Ti", "Ti", "Ti", "Ti", "Ti", "Ti", "Ti", "Ti", "Ti", "Ti", "Ti", "Ti", "Ti", "Ti", "Ti", "Ti", "Ti", "Ti", "Ti", "Ti", "Ti", "Ti", "Ti", "Ti", "Ti", "Ti", "Ti", "Ti", "Ti", "Ti", "Ti", "Ti", "Ti", "Ti", "Ti", "Ti", "Ti", "Ti", "Ti", "Ti", "Ti", "Ti", "Ti", "Ti", "Ti", "Ti", "Ti", "Ti", "Ti", "Ti", "Ti", "Ti"], "cell": [[7.33775, 2.541871, 0.0], [1.46755, 7.625613, 0.0], [-0.807153, 4.109358, 27.962689]], "positions": [[0.034367, 4.410218, 22.183172], [5.861236, 6.122005, 24.514423], [1.509228, 7.055462, 22.216758], [0.030098, 6.07291, 24.478769], [2.885177, 9.471077, 22.212672], [1.41926, 8.646857, 24.523696], [2.843859, 4.411727, 22.282653], [2.912417, 11.150745, 24.541851], [4.397753, 6.906022, 22.184035], [2.915283, 6.101716, 24.51448], [5.855804, 9.487026, 22.30553], [4.355369, 8.616777, 24.494343], [7.240479, 12.111441, 22.243045], [5.849798, 11.203746, 24.503946], [0.00342, 4.369573, 26.855185], [8.141704, 9.569542, 1.192674], [1.455843, 6.91335, 26.864485], [0.81412, 1.913448, 1.225477], [2.929822, 9.436939, 26.869317], [2.316636, 4.45221, 1.239405], [4.398645, 11.984822, 26.873846], [3.727499, 6.979092, 1.215798], [4.392924, 6.90737, 26.857403], [3.72361, 1.907164, 1.185383], [5.869265, 9.439941, 26.839414], [5.225655, 4.496496, 1.212221], [7.343706, 12.005031, 26.870011], [6.719486, 6.983285, 1.180089], [2.331848, 7.88309, 3.57733], [8.153013, 9.536968, 5.71329], [2.205445, 2.69551, 3.607479], [0.82477, 1.85467, 5.843726], [3.792071, 5.265174, 3.630008], [2.245053, 4.317773, 5.833699], [5.27586, 7.74574, 3.48489], [3.733671, 7.042114, 5.781411], [5.15452, 2.739574, 3.497609], [5.240426, 9.427412, 5.693719], [6.749154, 5.196121, 3.594508], [5.35264, 4.379329, 5.859384], [8.197842, 7.890874, 3.516767], [6.744958, 6.946409, 5.697665], [1.142102, 5.984891, 19.753172], [6.819852, 8.382882, 17.498799], [3.926767, 5.035947, 19.813174], [2.221733, 4.758067, 17.484828], [0.851774, 8.955582, 19.778527], [6.413997, 11.359183, 17.519114], [3.425901, 7.903667, 19.781609], [1.757861, 7.65092, 17.474698], [6.136055, 6.771468, 19.715853], [4.481715, 6.604853, 17.457444], [3.030379, 10.853331, 19.813424], [-0.10002, 2.951128, 17.486802], [5.769883, 9.73296, 19.692265], [4.048765, 9.490853, 17.50563], [1.145827, 6.129244, 15.128408], [6.779219, 8.484196, 12.840587], [3.860044, 5.053123, 15.131628], [2.153342, 4.847735, 12.816713], [8.053645, 11.582369, 15.133027], [6.362945, 11.362974, 12.849236], [3.438386, 7.964483, 15.134437], [1.758604, 7.747051, 12.819723], [6.165874, 6.861117, 15.132007], [4.490044, 6.670743, 12.830363], [1.558062, 3.240118, 15.12966], [-0.136265, 3.022537, 12.833422], [5.747202, 9.774127, 15.160696], [4.052624, 9.562648, 12.829111], [1.051621, 6.281568, 10.457289], [6.741476, 8.518435, 8.093228], [3.85933, 5.139631, 10.519819], [2.147401, 5.061363, 8.345707], [8.034043, 11.67225, 10.469356], [4.758719, 3.720988, 8.362515], [3.399081, 8.008461, 10.445499], [1.75139, 7.892977, 8.13079], [6.202385, 6.938439, 10.481521], [4.577792, 6.661856, 8.281689], [1.547218, 3.274007, 10.444522], [7.21524, 5.578096, 8.163375], [5.680026, 9.782605, 10.485011], [3.96713, 9.628993, 8.11869]]}, "relaxed_by_dft_angstrom": {"symbols": ["Ti", "Ti", "Ti", "Ti", "Ti", "Ti", "Ti", "Ti", "Ti", "Ti", "Ti", "Ti", "Ti", "Ti", "Ti", "Ti", "Ti", "Ti", "Ti", "Ti", "Ti", "Ti", "Ti", "Ti", "Ti", "Ti", "Ti", "Ti", "Ti", "Ti", "Ti", "Si", "Ti", "Ti", "Ti", "Ti", "Ti", "Ti", "Ti", "Ti", "Ti", "Ti", "Ti", "Ti", "Ti", "Ti", "Ti", "Ti", "Ti", "Ti", "Ti", "Ti", "Ti", "Ti", "Ti", "Ti", "Ti", "Ti", "Ti", "Ti", "Ti", "Ti", "Ti", "Ti", "Ti", "Ti", "Ti", "Ti", "Ti", "Ti", "Ti", "Ti", "Ti", "Ti", "Ti", "Ti", "Ti", "Ti", "Ti", "Ti", "Ti", "Ti", "Ti", "Ti"], "cell": [[7.33775, 2.541871, 0.0], [1.46755, 7.625613, 0.0], [-0.807153, 4.109358, 27.962689]], "positions": [[0.037282, 4.40017, 22.182888], [5.864098, 6.104258, 24.500027], [1.504264, 7.020923, 22.245676], [0.024195, 6.062374, 24.481608], [2.88921, 9.45317, 22.21697], [1.42709, 8.636263, 24.515124], [2.856363, 4.399706, 22.269704], [2.916852, 11.146567, 24.537264], [4.403144, 6.892582, 22.178801], [2.933882, 6.100151, 24.506055], [5.85688, 9.470149, 22.300504], [4.366323, 8.606261, 24.488742], [7.255116, 12.07978, 22.228868], [5.853634, 11.188607, 24.495126], [-0.002007, 4.363848, 26.857472], [8.149674, 9.575502, 1.196031], [1.460419, 6.907022, 26.863491], [0.812138, 1.927143, 1.208989], [2.934979, 9.441433, 26.852023], [2.31654, 4.458919, 1.199892], [4.395996, 11.987456, 26.867555], [3.725346, 6.998127, 1.199957], [4.399231, 6.911434, 26.854034], [3.727532, 1.921996, 1.188315], [5.87308, 9.443154, 26.846611], [5.224247, 4.500589, 1.196525], [7.338594, 12.004521, 26.858612], [6.707878, 6.989083, 1.185229], [2.338155, 7.901228, 3.577292], [8.128684, 9.531617, 5.711062], [2.2061, 2.746966, 3.586122], [0.85, 1.862238, 5.881378], [3.782254, 5.294352, 3.600133], [2.242593, 4.394098, 5.798398], [5.265728, 7.799517, 3.490417], [3.760079, 7.061615, 5.795503], [5.15904, 2.767626, 3.495843], [5.224347, 9.489282, 5.746212], [6.732199, 5.196592, 3.584374], [5.300939, 4.414499, 5.854938], [8.205227, 7.87069, 3.486934], [6.739719, 6.946343, 5.721919], [1.137811, 6.024748, 19.76636], [6.815087, 8.396825, 17.505046], [3.924694, 5.049521, 19.81782], [2.216308, 4.770766, 17.496249], [0.828313, 8.981843, 19.753349], [6.405023, 11.360988, 17.515373], [3.419547, 7.92863, 19.775198], [1.760131, 7.665596, 17.47794], [6.135594, 6.79415, 19.726895], [4.480393, 6.611255, 17.455753], [3.023564, 10.877222, 19.817603], [-0.090863, 2.960595, 17.489844], [5.760817, 9.751655, 19.698956], [4.051455, 9.50412, 17.505845], [1.1408, 6.12987, 15.144227], [6.781122, 8.464412, 12.847655], [3.855941, 5.050826, 15.135699], [2.152388, 4.84171, 12.831236], [8.049753, 11.583668, 15.133852], [6.364673, 11.34664, 12.848724], [3.437945, 7.961757, 15.134819], [1.755377, 7.7372, 12.825526], [6.163536, 6.859406, 15.138862], [4.493428, 6.659073, 12.829309], [1.556012, 3.238306, 15.138824], [-0.134944, 3.014382, 12.833842], [5.743919, 9.774218, 15.162376], [4.053985, 9.55134, 12.837551], [1.062382, 6.25288, 10.483352], [6.755738, 8.526708, 8.069259], [3.846167, 5.106374, 10.518514], [2.144951, 4.992729, 8.325703], [8.057397, 11.655767, 10.465585], [4.791913, 3.70226, 8.334489], [3.398958, 7.976802, 10.461361], [1.763875, 7.841523, 8.147636], [6.201352, 6.92307, 10.48692], [4.576933, 6.616449, 8.258598], [1.538634, 3.259595, 10.458459], [7.192049, 5.597585, 8.159828], [5.688217, 9.755477, 10.507507], [3.975481, 9.578825, 8.180371]]}}, {"cell": "Σ7(0001) twist boundary with one Si", "site": "in place of one Ti, 0.1 Å from site 4, with like sites only 3.00 Å apart, 12 neighbours at 2.71–2.94 Å and the next at 4.12", "energy_from_the_grain_eV": -0.038, "k_mesh": [5, 5, 1], "energy_eV": -208500.60081058377, "stress_GPa": [[1.0014, -0.0237, 0.15], [-0.0237, 1.0419, 0.0461], [0.15, 0.0461, 0.4453]], "total_site_moment_bohr_magnetons": 0.0, "start_made_by": "relaxation in the learned potential PET-MAD", "start_angstrom": {"symbols": ["Ti", "Ti", "Ti", "Ti", "Ti", "Ti", "Ti", "Ti", "Ti", "Ti", "Ti", "Ti", "Ti", "Ti", "Ti", "Ti", "Ti", "Ti", "Ti", "Ti", "Ti", "Ti", "Ti", "Ti", "Ti", "Ti", "Ti", "Ti", "Ti", "Ti", "Ti", "Ti", "Ti", "Ti", "Ti", "Ti", "Ti", "Ti", "Ti", "Ti", "Ti", "Ti", "Ti", "Ti", "Ti", "Ti", "Ti", "Ti", "Ti", "Ti", "Ti", "Ti", "Ti", "Ti", "Ti", "Ti", "Ti", "Ti", "Ti", "Ti", "Ti", "Ti", "Ti", "Ti", "Ti", "Ti", "Ti", "Ti", "Ti", "Ti", "Ti", "Ti", "Si", "Ti", "Ti", "Ti", "Ti", "Ti", "Ti", "Ti", "Ti", "Ti", "Ti", "Ti"], "cell": [[7.33775, 2.541871, 0.0], [1.46755, 7.625613, 0.0], [-0.807153, 4.109358, 27.962689]], "positions": [[0.022292, 4.528489, 22.186288], [5.859045, 6.241378, 24.50782], [1.476823, 7.140732, 22.195317], [0.00491, 6.208539, 24.468491], [2.866902, 9.541209, 22.19961], [1.406502, 8.772984, 24.505603], [2.80095, 4.532313, 22.216134], [2.909904, 11.275415, 24.510798], [4.395713, 6.996731, 22.214789], [2.896686, 6.223504, 24.494885], [5.833737, 9.613821, 22.288592], [4.341686, 8.742895, 24.474368], [7.255653, 12.216745, 22.188425], [5.833276, 11.351547, 24.469682], [-0.007782, 4.529381, 26.835391], [8.132075, 9.738058, 1.182937], [1.450668, 7.076755, 26.847835], [0.806375, 2.112676, 1.175465], [2.911985, 9.60186, 26.850937], [2.282506, 4.660474, 1.21267], [4.385458, 12.152018, 26.846814], [3.743124, 7.195524, 1.195539], [4.387725, 7.065109, 26.83918], [3.742301, 2.111866, 1.182877], [5.851748, 9.608204, 26.812444], [5.217179, 4.658582, 1.185016], [7.323764, 12.155064, 26.848247], [6.6761, 7.18621, 1.172293], [2.273912, 8.012286, 3.509806], [8.095818, 9.714409, 5.772542], [2.295596, 2.926126, 3.54788], [0.888361, 2.06209, 5.800285], [3.808235, 5.524347, 3.573], [2.330486, 4.653327, 5.751477], [5.220189, 8.052648, 3.536551], [3.731914, 7.27628, 5.851336], [5.208679, 2.986854, 3.532504], [5.319083, 9.735981, 5.854351], [6.703732, 5.477382, 3.506908], [5.285551, 4.686337, 5.908188], [8.137204, 8.041133, 3.545302], [6.677145, 7.134849, 5.772552], [1.168842, 5.906193, 19.767336], [6.83017, 8.244369, 17.494338], [3.95738, 4.927731, 19.769114], [2.23058, 4.641097, 17.459371], [0.829252, 8.853313, 19.740983], [6.408397, 11.218042, 17.491304], [3.408081, 7.814527, 19.778431], [1.759025, 7.523403, 17.453603], [6.142799, 6.64693, 19.756413], [4.492864, 6.483257, 17.45737], [3.034324, 10.782543, 19.765715], [-0.101263, 2.832522, 17.470776], [5.77326, 9.606074, 19.675265], [4.046698, 9.359317, 17.498126], [1.134359, 5.942139, 15.113157], [6.784796, 8.287231, 12.822782], [3.863283, 4.894076, 15.093998], [2.234564, 4.668973, 12.752811], [8.045077, 11.440515, 15.12405], [6.31604, 11.228551, 12.785048], [3.430188, 7.778507, 15.136359], [1.696755, 7.593877, 12.855372], [6.149838, 6.721617, 15.119437], [4.474633, 6.391537, 12.772793], [1.583739, 3.081535, 15.124984], [-0.059681, 2.860964, 12.866142], [5.778, 9.614758, 15.145973], [4.056815, 9.289566, 12.875079], [1.141975, 6.048432, 10.490968], [6.764583, 8.337827, 8.246335], [3.867347, 4.901703, 10.518233], [2.218358, 4.691293, 8.390722], [8.019115, 11.505853, 10.510549], [4.817665, 3.530626, 8.399123], [3.400561, 7.714017, 10.528447], [1.759748, 7.676467, 8.218239], [6.186086, 6.670267, 10.525666], [4.547863, 6.337048, 8.346051], [1.604687, 3.04251, 10.493344], [7.202283, 5.442223, 8.189219], [5.664385, 9.634268, 10.544437], [4.016183, 9.256759, 8.216354]]}, "relaxed_by_dft_angstrom": {"symbols": ["Ti", "Ti", "Ti", "Ti", "Ti", "Ti", "Ti", "Ti", "Ti", "Ti", "Ti", "Ti", "Ti", "Ti", "Ti", "Ti", "Ti", "Ti", "Ti", "Ti", "Ti", "Ti", "Ti", "Ti", "Ti", "Ti", "Ti", "Ti", "Ti", "Ti", "Ti", "Ti", "Ti", "Ti", "Ti", "Ti", "Ti", "Ti", "Ti", "Ti", "Ti", "Ti", "Ti", "Ti", "Ti", "Ti", "Ti", "Ti", "Ti", "Ti", "Ti", "Ti", "Ti", "Ti", "Ti", "Ti", "Ti", "Ti", "Ti", "Ti", "Ti", "Ti", "Ti", "Ti", "Ti", "Ti", "Ti", "Ti", "Ti", "Ti", "Ti", "Ti", "Si", "Ti", "Ti", "Ti", "Ti", "Ti", "Ti", "Ti", "Ti", "Ti", "Ti", "Ti"], "cell": [[7.33775, 2.541871, 0.0], [1.46755, 7.625613, 0.0], [-0.807153, 4.109358, 27.962689]], "positions": [[0.031806, 4.524748, 22.186354], [5.866123, 6.236718, 24.507003], [1.485361, 7.137738, 22.199468], [0.009151, 6.203654, 24.470244], [2.877557, 9.541952, 22.200304], [1.412065, 8.767595, 24.501381], [2.812996, 4.532019, 22.221581], [2.916159, 11.273142, 24.510206], [4.401844, 6.995704, 22.212909], [2.901257, 6.222685, 24.490186], [5.841001, 9.60871, 22.289005], [4.349282, 8.738365, 24.473537], [7.263629, 12.211515, 22.186321], [5.840208, 11.34537, 24.469309], [-0.008786, 4.527397, 26.837085], [8.125304, 9.736236, 1.185491], [1.448387, 7.076041, 26.847772], [0.797754, 2.112923, 1.170388], [2.912361, 9.599842, 26.848481], [2.274543, 4.665069, 1.206118], [4.385847, 12.152785, 26.846876], [3.740263, 7.195257, 1.187739], [4.389881, 7.065857, 26.8396], [3.735842, 2.114506, 1.177532], [5.850197, 9.608357, 26.814623], [5.20697, 4.656981, 1.18742], [7.322886, 12.155352, 26.846796], [6.670846, 7.18635, 1.173571], [2.269734, 8.022052, 3.503459], [8.092204, 9.75315, 5.789149], [2.289828, 2.944538, 3.537385], [0.874988, 2.072023, 5.777723], [3.781825, 5.53214, 3.563144], [2.306102, 4.663414, 5.749463], [5.206723, 8.06202, 3.538837], [3.708296, 7.289764, 5.838905], [5.20119, 2.998498, 3.533462], [5.297516, 9.747309, 5.834599], [6.686074, 5.489741, 3.507431], [5.244443, 4.715028, 5.910555], [8.122475, 8.045444, 3.558417], [6.638678, 7.152037, 5.792293], [1.158058, 5.912036, 19.770029], [6.828063, 8.248369, 17.501951], [3.94681, 4.929374, 19.777956], [2.225435, 4.643986, 17.467038], [0.820809, 8.856564, 19.74184], [6.410817, 11.214653, 17.500157], [3.402422, 7.821794, 19.783804], [1.762874, 7.522271, 17.456356], [6.133956, 6.649579, 19.762792], [4.497572, 6.489592, 17.464596], [3.020657, 10.786676, 19.766854], [-0.104287, 2.838682, 17.47774], [5.762872, 9.61144, 19.684068], [4.050683, 9.368975, 17.498701], [1.143835, 5.943421, 15.110715], [6.789857, 8.284812, 12.831594], [3.867666, 4.892629, 15.12873], [2.253817, 4.653347, 12.776723], [8.050772, 11.435046, 15.123124], [6.330155, 11.232429, 12.813945], [3.439878, 7.782182, 15.134589], [1.716621, 7.588455, 12.851703], [6.149342, 6.717329, 15.118942], [4.456434, 6.383654, 12.791186], [1.584138, 3.081376, 15.121734], [-0.067058, 2.858455, 12.860951], [5.776928, 9.616731, 15.149855], [4.071144, 9.291961, 12.863686], [1.157786, 6.006797, 10.497426], [6.78792, 8.331631, 8.250428], [3.868865, 4.876065, 10.539643], [2.275228, 4.660742, 8.364285], [8.009951, 11.499123, 10.505131], [4.862881, 3.52365, 8.331237], [3.425996, 7.695471, 10.516933], [1.776498, 7.651784, 8.235248], [6.16272, 6.675542, 10.526195], [4.565592, 6.302887, 8.306166], [1.589855, 3.047402, 10.498015], [7.203103, 5.426711, 8.177864], [5.687165, 9.651026, 10.542329], [4.028224, 9.259914, 8.210565]]}}], "run_times": ["r²SCAN lattice constants in the DFT code (2 atoms): 86 s on 16 vCPUs (Intel Xeon).", "r²SCAN equation of state in the DFT code (2 atoms): 23 s on 16 vCPUs (Intel Xeon).", "vibrations with the learned potential PET-MAD (96 atoms): 45 s on 16 vCPUs (AMD EPYC).", "search for sites, and vibrations, with the learned potential PET-MAD, 4 runs (84 to 112 atoms): 149 to 623 s each on 16 vCPUs (AMD EPYC).", "r²SCAN relaxation, 15 runs (84 to 113 atoms): 31 to 1,229 s each on 16 vCPUs (AMD EPYC, Intel Xeon).", "search for the boundary's structure with the learned potential PET-MAD, 3 runs (84 to 112 atoms): 113 to 236 s each on 16 vCPUs (AMD EPYC, Intel Xeon)."]}